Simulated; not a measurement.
{"material": "C in Cu at 700 K", "family": "solutes at the grain boundaries of a chip's metals", "design": {"metal": "Cu", "solute": "C", "kelvin": 700}, "subject": "A solute's segregation to high-angle grain boundaries of a metal", "method": "The DFT code: r²SCAN with PAW at 420 eV and Gaussian smearing of 0.2 eV, extrapolated to none, with spin where the host is Ni, and a starting spin on solutes that may keep one. One solute lies in a cube of 108 atoms, or at one of three high-angle boundaries in a periodic bicrystal of 88 to 100. The learned potential PET-OMat (or PET-MAD, for O and F in Ni) picks up to four sites at each, and DFT relaxes them. The boundaries' widths, the harmonic vibrations and the thermal expansion come from such a potential. White and Coghlan's isotherm combines the sites. Each energy is corrected, from DFT's stress, for the strain that the cell would release if the grain could swell or the boundary widen. The boundary's stiffness is the potential's.", "check_against_measurements": {"summary": "Fourteen pairs, eleven in Cu or Ni and one each in Al, Pt and Nb, were compared with tracer diffusion, Auger spectra, microanalysis and boundary energies (among them Divinski and co-workers' on Ag, Bi, Ge and Ni in Cu), whose methods can differ by 0.3 eV, and by 0.9 for Fe in Cu. The change between two solutes, which was tested only in Cu and Ni, was 0.28 eV off, against 0.46 for predicting no change (in Cu alone, 0.27 against 0.34), with 17 of 18 large changes in the right direction, and our values were on average 0.2 eV too strong, and up to 0.5, or 0.7 for Co in Nb, a metal that isn't offered because one of our boundaries in it is unsound. The measured values were about 0.6 of ours, so the error grows with the strength, and none stronger than −1.1 eV was checked outside Fe. In Fe, which isn't offered, ten pairs did worse than predicting no change (0.55 against 0.35). Six more pairs, whose measurements are probably only bounds, came out 0.2 to 0.7 eV stronger than those, and nothing checks a solute in Ag, the deepest site or the added volume. The clean boundaries' energies, which the reports print, failed a check against hot metals (0.92 J/m² in Cu, against 0.63).", "properties": {"free energy of segregation to the boundaries": {"bar": "missed, with an error in a change of 0.28 eV on the fourteen pairs that we picked after seeing the measurements and before calculating, which is just at the bar and beats the 0.46 of predicting no change, and of 0.47 eV, with 12 of 18 large changes in the right direction, under the rules as first written, where predicting no change gives 0.39", "least_change_taken_as_resolved": "0.55 eV"}}, "failed": {"a clean boundary's energy": "an error in a change of 0.60 in the logarithm, against a bar of 0.30 and 0.50 for predicting no change"}}, "limits": "Three ordered boundaries stand for a polycrystal's. The sites fill independently, so solutes neither attract nor repel one another, beyond their own images 7 to 10 Å away. Whether the solute would dissolve or precipitate isn't tested. A site is set aside if the boundary rebuilds around it and stays so without the solute. In the small cell one grain can slide about 1 Å towards a solute. Such sites are kept, and their number is rough. A solute with no preference comes out near −0.05 eV, since the sites that are counted can make several monolayers. A solute with spin starts from one state in each cell, and no lower one is sought. In test cells of non-magnetic metals, of which only Cu's had a grain boundary, other starts lowered none by more than 0.13 eV, except Co in Au (0.7 eV).", "values": [{"property": "volume that one dissolved atom adds", "value": 9.577, "unit": "Å³"}, {"property": "free energy of segregation to the boundaries", "value": -0.73, "unit": "eV"}, {"property": "segregation energy at the deepest site that was calculated", "value": -0.96, "unit": "eV"}], "free_energy_of_segregation_eV_by_kelvin": {"400": -0.802, "500": -0.775, "600": -0.752, "700": -0.73, "800": -0.711, "900": -0.693}, "report": "Cu is fcc here, with a = 3.577 Å and a bulk modulus of 163 GPa.\nIn the grain, C (interstitial, 6 neighbours at 1.91 Å and the next at 3.14) changes the volume by +9.58 Å³, or +84% of one Cu atom's. The learned potential PET-OMat relaxed that cell, and r²SCAN relaxed it further.\nThe energy to move one C from the grain to each site, without vibrations, so that a negative one attracts it. The learned potential PET-OMat picked and first relaxed these sites, and r²SCAN in the DFT code relaxed them further wherever its forces asked for that. A site's number names a place in that clean boundary, and is the same for every solute in this metal. Its count can take in other sites that are nearly alike.\n  Σ5(210) tilt, clean 1.04 J/m² at 0 K:\n    -0.89 eV, counted as 7.0 sites/nm² (interstitial, 6 neighbours at 1.94–1.96 Å and the next at 3.24)\n    -0.86 eV, counted as 7.0 sites/nm² (interstitial, 7 neighbours at 2.05–2.13 Å and the next at 2.78)\n    -0.67 eV, counted as 14.0 sites/nm² (in place of one Cu, 0.4 Å from site 1, with like sites only 2.27 Å apart, 7 neighbours at 1.99–2.18 Å and the next at 2.94)\n    Sites set aside, since the metal stayed rebuilt in the potential once the solute was gone: 1.\n  Σ9(221) tilt, clean 0.86 J/m² at 0 K:\n    -0.77 eV, counted as 5.2 sites/nm² (interstitial, with like sites only 2.52 Å apart, 8 neighbours at 2.00–2.20 Å and the next at 3.12)\n    -0.74 eV, counted as 5.2 sites/nm² (interstitial, with like sites only 2.52 Å apart, 8 neighbours at 1.98–2.26 Å and the next at 3.20)\n    -0.44 eV, counted as 5.2 sites/nm² (interstitial, with like sites only 2.52 Å apart, 7 neighbours at 1.92–2.14 Å and the next at 3.13)\n    -0.13 eV, counted as 5.2 sites/nm² (in place of one Cu, 0.8 Å from site 1, with like sites only 2.53 Å apart, 5 neighbours at 1.96–2.03 Å and the next at 2.39)\n    Sites set aside, since the metal stayed rebuilt in the potential once the solute was gone: 4.\n  Σ5(100) twist, clean 0.87 J/m² at 0 K:\n    -0.96 eV, counted as 12.5 sites/nm² (interstitial, with like sites only 2.42 Å apart, 8 neighbours at 2.00–2.23 Å and the next at 2.87)\n    -0.71 eV, counted as 25.0 sites/nm² (interstitial, with like sites only 2.47 Å apart, 6 neighbours at 1.97–2.05 Å and the next at 2.47)\n    -0.45 eV, counted as 6.3 sites/nm² (interstitial, 6 neighbours at 1.91–1.98 Å and the next at 3.24)\n    -0.35 eV, counted as 3.1 sites/nm² (in place of one Cu, with the grains slid, 6 neighbours at 1.94–2.09 Å and the next at 2.67)\nTo the three boundaries together, at 700 K and a quarter of a monolayer, the free energy of segregation is -0.73 eV. It would be -0.86 without the vibrations and thermal expansion, which are the learned potential's, on the structures that it relaxed.\nThe isotherm gives every solute a lone atom's energy, even on neighbouring sites. If only every second one could fill where like sites are marked as close, and no site but those listed, the free energy would be -0.70 eV.", "cells": [{"cell": "clean grain", "dft_version": "0.2.0", "k_mesh": [6, 6, 6], "energy_eV": -716173.368090774, "stress_GPa": [[-0.0239, 0.0, -0.0], [0.0, -0.0239, -0.0], [-0.0, -0.0, -0.0239]], "total_site_moment_bohr_magnetons": 0.0, "start_made_by": "the ideal lattice", "start_angstrom": {"symbols": ["Cu", "Cu", "Cu", "Cu", "Cu", "Cu", "Cu", "Cu", "Cu", "Cu", "Cu", "Cu", "Cu", "Cu", "Cu", "Cu", "Cu", "Cu", "Cu", "Cu", "Cu", "Cu", "Cu", "Cu", "Cu", "Cu", "Cu", "Cu", "Cu", "Cu", "Cu", "Cu", "Cu", "Cu", "Cu", "Cu", "Cu", "Cu", "Cu", "Cu", "Cu", "Cu", "Cu", "Cu", "Cu", "Cu", "Cu", "Cu", "Cu", "Cu", "Cu", "Cu", "Cu", "Cu", "Cu", "Cu", "Cu", "Cu", "Cu", "Cu", "Cu", "Cu", "Cu", "Cu", "Cu", "Cu", "Cu", "Cu", "Cu", "Cu", "Cu", "Cu", "Cu", "Cu", "Cu", "Cu", "Cu", "Cu", "Cu", "Cu", "Cu", "Cu", "Cu", "Cu", "Cu", "Cu", "Cu", "Cu", "Cu", "Cu", "Cu", "Cu", "Cu", "Cu", "Cu", "Cu", "Cu", "Cu", "Cu", "Cu", "Cu", "Cu", "Cu", "Cu", "Cu", "Cu", "Cu", "Cu"], "cell": [[10.7304, 0.0, 0.0], [0.0, 10.7304, 0.0], [0.0, 0.0, 10.7304]], "positions": [[0.0, 0.0, 0.0], [0.0, 1.7884, 1.7884], [1.7884, 0.0, 1.7884], [1.7884, 1.7884, 0.0], [0.0, 0.0, 3.5768], [0.0, 1.7884, 5.3652], [1.7884, 0.0, 5.3652], [1.7884, 1.7884, 3.5768], [0.0, 0.0, 7.1536], [0.0, 1.7884, 8.942], [1.7884, 0.0, 8.942], [1.7884, 1.7884, 7.1536], [0.0, 3.5768, 0.0], [0.0, 5.3652, 1.7884], [1.7884, 3.5768, 1.7884], [1.7884, 5.3652, 0.0], [0.0, 3.5768, 3.5768], [0.0, 5.3652, 5.3652], [1.7884, 3.5768, 5.3652], [1.7884, 5.3652, 3.5768], [0.0, 3.5768, 7.1536], [0.0, 5.3652, 8.942], [1.7884, 3.5768, 8.942], [1.7884, 5.3652, 7.1536], [0.0, 7.1536, 0.0], [0.0, 8.942, 1.7884], [1.7884, 7.1536, 1.7884], [1.7884, 8.942, 0.0], [0.0, 7.1536, 3.5768], [0.0, 8.942, 5.3652], [1.7884, 7.1536, 5.3652], [1.7884, 8.942, 3.5768], [0.0, 7.1536, 7.1536], [0.0, 8.942, 8.942], [1.7884, 7.1536, 8.942], [1.7884, 8.942, 7.1536], [3.5768, 0.0, 0.0], [3.5768, 1.7884, 1.7884], [5.3652, 0.0, 1.7884], [5.3652, 1.7884, 0.0], [3.5768, 0.0, 3.5768], [3.5768, 1.7884, 5.3652], [5.3652, 0.0, 5.3652], [5.3652, 1.7884, 3.5768], [3.5768, 0.0, 7.1536], [3.5768, 1.7884, 8.942], [5.3652, 0.0, 8.942], [5.3652, 1.7884, 7.1536], [3.5768, 3.5768, 0.0], [3.5768, 5.3652, 1.7884], [5.3652, 3.5768, 1.7884], [5.3652, 5.3652, 0.0], [3.5768, 3.5768, 3.5768], [3.5768, 5.3652, 5.3652], [5.3652, 3.5768, 5.3652], [5.3652, 5.3652, 3.5768], [3.5768, 3.5768, 7.1536], [3.5768, 5.3652, 8.942], [5.3652, 3.5768, 8.942], [5.3652, 5.3652, 7.1536], [3.5768, 7.1536, 0.0], [3.5768, 8.942, 1.7884], [5.3652, 7.1536, 1.7884], [5.3652, 8.942, 0.0], [3.5768, 7.1536, 3.5768], [3.5768, 8.942, 5.3652], [5.3652, 7.1536, 5.3652], [5.3652, 8.942, 3.5768], [3.5768, 7.1536, 7.1536], [3.5768, 8.942, 8.942], [5.3652, 7.1536, 8.942], [5.3652, 8.942, 7.1536], [7.1536, 0.0, 0.0], [7.1536, 1.7884, 1.7884], [8.942, 0.0, 1.7884], [8.942, 1.7884, 0.0], [7.1536, 0.0, 3.5768], [7.1536, 1.7884, 5.3652], [8.942, 0.0, 5.3652], [8.942, 1.7884, 3.5768], [7.1536, 0.0, 7.1536], [7.1536, 1.7884, 8.942], [8.942, 0.0, 8.942], [8.942, 1.7884, 7.1536], [7.1536, 3.5768, 0.0], [7.1536, 5.3652, 1.7884], [8.942, 3.5768, 1.7884], [8.942, 5.3652, 0.0], [7.1536, 3.5768, 3.5768], [7.1536, 5.3652, 5.3652], [8.942, 3.5768, 5.3652], [8.942, 5.3652, 3.5768], [7.1536, 3.5768, 7.1536], [7.1536, 5.3652, 8.942], [8.942, 3.5768, 8.942], [8.942, 5.3652, 7.1536], [7.1536, 7.1536, 0.0], [7.1536, 8.942, 1.7884], [8.942, 7.1536, 1.7884], [8.942, 8.942, 0.0], [7.1536, 7.1536, 3.5768], [7.1536, 8.942, 5.3652], [8.942, 7.1536, 5.3652], [8.942, 8.942, 3.5768], [7.1536, 7.1536, 7.1536], [7.1536, 8.942, 8.942], [8.942, 7.1536, 8.942], [8.942, 8.942, 7.1536]]}, "relaxed_by_dft_angstrom": {"symbols": ["Cu", "Cu", "Cu", "Cu", "Cu", "Cu", "Cu", "Cu", "Cu", "Cu", "Cu", "Cu", "Cu", "Cu", "Cu", "Cu", "Cu", "Cu", "Cu", "Cu", "Cu", "Cu", "Cu", "Cu", "Cu", "Cu", "Cu", "Cu", "Cu", "Cu", "Cu", "Cu", "Cu", "Cu", "Cu", "Cu", "Cu", "Cu", "Cu", "Cu", "Cu", "Cu", "Cu", "Cu", "Cu", "Cu", "Cu", "Cu", "Cu", "Cu", "Cu", "Cu", "Cu", "Cu", "Cu", "Cu", "Cu", "Cu", "Cu", "Cu", "Cu", "Cu", "Cu", "Cu", "Cu", "Cu", "Cu", "Cu", "Cu", "Cu", "Cu", "Cu", "Cu", "Cu", "Cu", "Cu", "Cu", "Cu", "Cu", "Cu", "Cu", "Cu", "Cu", "Cu", "Cu", "Cu", "Cu", "Cu", "Cu", "Cu", "Cu", "Cu", "Cu", "Cu", "Cu", "Cu", "Cu", "Cu", "Cu", "Cu", "Cu", "Cu", "Cu", "Cu", "Cu", "Cu", "Cu", "Cu"], "cell": [[10.7304, 0.0, 0.0], [0.0, 10.7304, 0.0], [0.0, 0.0, 10.7304]], "positions": [[-0.0, -0.0, -0.0], [-0.0, 1.7884, 1.7884], [1.7884, -0.0, 1.7884], [1.7884, 1.7884, -0.0], [-0.0, -0.0, 3.5768], [-0.0, 1.7884, 5.3652], [1.7884, -0.0, 5.3652], [1.7884, 1.7884, 3.5768], [-0.0, -0.0, 7.1536], [-0.0, 1.7884, 8.942], [1.7884, -0.0, 8.942], [1.7884, 1.7884, 7.1536], [-0.0, 3.5768, -0.0], [-0.0, 5.3652, 1.7884], [1.7884, 3.5768, 1.7884], [1.7884, 5.3652, -0.0], [-0.0, 3.5768, 3.5768], [-0.0, 5.3652, 5.3652], [1.7884, 3.5768, 5.3652], [1.7884, 5.3652, 3.5768], [-0.0, 3.5768, 7.1536], [-0.0, 5.3652, 8.942], [1.7884, 3.5768, 8.942], [1.7884, 5.3652, 7.1536], [-0.0, 7.1536, -0.0], [-0.0, 8.942, 1.7884], [1.7884, 7.1536, 1.7884], [1.7884, 8.942, -0.0], [-0.0, 7.1536, 3.5768], [-0.0, 8.942, 5.3652], [1.7884, 7.1536, 5.3652], [1.7884, 8.942, 3.5768], [-0.0, 7.1536, 7.1536], [-0.0, 8.942, 8.942], [1.7884, 7.1536, 8.942], [1.7884, 8.942, 7.1536], [3.5768, -0.0, -0.0], [3.5768, 1.7884, 1.7884], [5.3652, -0.0, 1.7884], [5.3652, 1.7884, -0.0], [3.5768, -0.0, 3.5768], [3.5768, 1.7884, 5.3652], [5.3652, -0.0, 5.3652], [5.3652, 1.7884, 3.5768], [3.5768, -0.0, 7.1536], [3.5768, 1.7884, 8.942], [5.3652, -0.0, 8.942], [5.3652, 1.7884, 7.1536], [3.5768, 3.5768, -0.0], [3.5768, 5.3652, 1.7884], [5.3652, 3.5768, 1.7884], [5.3652, 5.3652, -0.0], [3.5768, 3.5768, 3.5768], [3.5768, 5.3652, 5.3652], [5.3652, 3.5768, 5.3652], [5.3652, 5.3652, 3.5768], [3.5768, 3.5768, 7.1536], [3.5768, 5.3652, 8.942], [5.3652, 3.5768, 8.942], [5.3652, 5.3652, 7.1536], [3.5768, 7.1536, -0.0], [3.5768, 8.942, 1.7884], [5.3652, 7.1536, 1.7884], [5.3652, 8.942, -0.0], [3.5768, 7.1536, 3.5768], [3.5768, 8.942, 5.3652], [5.3652, 7.1536, 5.3652], [5.3652, 8.942, 3.5768], [3.5768, 7.1536, 7.1536], [3.5768, 8.942, 8.942], [5.3652, 7.1536, 8.942], [5.3652, 8.942, 7.1536], [7.1536, -0.0, -0.0], [7.1536, 1.7884, 1.7884], [8.942, -0.0, 1.7884], [8.942, 1.7884, -0.0], [7.1536, -0.0, 3.5768], [7.1536, 1.7884, 5.3652], [8.942, -0.0, 5.3652], [8.942, 1.7884, 3.5768], [7.1536, -0.0, 7.1536], [7.1536, 1.7884, 8.942], [8.942, -0.0, 8.942], [8.942, 1.7884, 7.1536], [7.1536, 3.5768, -0.0], [7.1536, 5.3652, 1.7884], [8.942, 3.5768, 1.7884], [8.942, 5.3652, -0.0], [7.1536, 3.5768, 3.5768], [7.1536, 5.3652, 5.3652], [8.942, 3.5768, 5.3652], [8.942, 5.3652, 3.5768], [7.1536, 3.5768, 7.1536], [7.1536, 5.3652, 8.942], [8.942, 3.5768, 8.942], [8.942, 5.3652, 7.1536], [7.1536, 7.1536, -0.0], [7.1536, 8.942, 1.7884], [8.942, 7.1536, 1.7884], [8.942, 8.942, -0.0], [7.1536, 7.1536, 3.5768], [7.1536, 8.942, 5.3652], [8.942, 7.1536, 5.3652], [8.942, 8.942, 3.5768], [7.1536, 7.1536, 7.1536], [7.1536, 8.942, 8.942], [8.942, 7.1536, 8.942], [8.942, 8.942, 7.1536]]}}, {"cell": "grain with one C", "site": "interstitial, 6 neighbours at 1.91 Å and the next at 3.14", "energy_from_the_grain_eV": 0.0, "k_mesh": [6, 6, 6], "energy_eV": -716422.3112746073, "stress_GPa": [[-1.2889, -0.0, -0.0], [-0.0, -1.2889, 0.0], [-0.0, 0.0, -1.2889]], "total_site_moment_bohr_magnetons": 0.0, "start_made_by": "relaxation in the learned potential PET-OMat", "start_angstrom": {"symbols": ["Cu", "Cu", "Cu", "Cu", "Cu", "Cu", "Cu", "Cu", "Cu", "Cu", "Cu", "Cu", "Cu", "Cu", "Cu", "Cu", "Cu", "Cu", "Cu", "Cu", "Cu", "Cu", "Cu", "Cu", "Cu", "Cu", "Cu", "Cu", "Cu", "Cu", "Cu", "Cu", "Cu", "Cu", "Cu", "Cu", "Cu", "Cu", "Cu", "Cu", "Cu", "Cu", "Cu", "Cu", "Cu", "Cu", "Cu", "Cu", "Cu", "Cu", "Cu", "Cu", "Cu", "Cu", "Cu", "Cu", "Cu", "Cu", "Cu", "Cu", "Cu", "Cu", "Cu", "Cu", "Cu", "Cu", "Cu", "Cu", "Cu", "Cu", "Cu", "Cu", "Cu", "Cu", "Cu", "Cu", "Cu", "Cu", "Cu", "Cu", "Cu", "Cu", "Cu", "Cu", "Cu", "Cu", "Cu", "Cu", "Cu", "Cu", "Cu", "Cu", "Cu", "Cu", "Cu", "Cu", "Cu", "Cu", "Cu", "Cu", "Cu", "Cu", "Cu", "Cu", "Cu", "Cu", "Cu", "Cu", "C"], "cell": [[10.7304, 0.0, 0.0], [0.0, 10.7304, 0.0], [0.0, 0.0, 10.7304]], "positions": [[-0.111829, 0.002831, 0.005463], [-0.018604, 1.811194, 1.813826], [1.789759, 0.002831, 1.907052], [1.789759, 1.904419, 0.005463], [-0.014562, 0.002831, 3.608835], [-0.00872, 1.80131, 5.370663], [1.789759, 0.002831, 5.370663], [1.789759, 1.807152, 3.608835], [-0.014562, 0.002831, 7.132491], [-0.018604, 1.811194, 8.9275], [1.789759, 0.002831, 8.834275], [1.789759, 1.807152, 7.132491], [-0.014562, 3.606203, 0.005463], [-0.00872, 5.368031, 1.803942], [1.789759, 3.606203, 1.809784], [1.789759, 5.368031, 0.005463], [-0.003267, 3.586478, 3.58911], [-0.004364, 5.368031, 5.370663], [1.789759, 3.589702, 5.370663], [1.789759, 5.368031, 3.592334], [-0.003267, 3.586478, 7.152216], [-0.00872, 5.368031, 8.937384], [1.789759, 3.606203, 8.931543], [1.789759, 5.368031, 7.148992], [-0.014562, 7.129859, 0.005463], [-0.018604, 8.924868, 1.813826], [1.789759, 7.129859, 1.809784], [1.789759, 8.831643, 0.005463], [-0.003267, 7.149584, 3.58911], [-0.00872, 8.934752, 5.370663], [1.789759, 7.14636, 5.370663], [1.789759, 8.92891, 3.608835], [-0.003267, 7.149584, 7.152216], [-0.018604, 8.924868, 8.9275], [1.789759, 7.129859, 8.931543], [1.789759, 8.92891, 7.132491], [3.691347, 0.002831, 0.005463], [3.598122, 1.811194, 1.813826], [5.393131, 0.002831, 1.809784], [5.393131, 1.807152, 0.005463], [3.59408, 0.002831, 3.608835], [3.588238, 1.80131, 5.370663], [5.37663, 0.002831, 5.370663], [5.373406, 1.795857, 3.58911], [3.59408, 0.002831, 7.132491], [3.598122, 1.811194, 8.9275], [5.393131, 0.002831, 8.931543], [5.373406, 1.795857, 7.152216], [3.59408, 3.606203, 0.005463], [3.588238, 5.368031, 1.803942], [5.373406, 3.586478, 1.798489], [5.37663, 5.368031, 0.005463], [3.582785, 3.586478, 3.58911], [3.583882, 5.368031, 5.370663], [5.371155, 3.584227, 5.370663], [5.371155, 5.368031, 3.58686], [3.582785, 3.586478, 7.152216], [3.588238, 5.368031, 8.937384], [5.373406, 3.586478, 8.942837], [5.371155, 5.368031, 7.154467], [3.59408, 7.129859, 0.005463], [3.598122, 8.924868, 1.813826], [5.373406, 7.149584, 1.798489], [5.393131, 8.92891, 0.005463], [3.582785, 7.149584, 3.58911], [3.588238, 8.934752, 5.370663], [5.371155, 7.151835, 5.370663], [5.373406, 8.940205, 3.58911], [3.582785, 7.149584, 7.152216], [3.598122, 8.924868, 8.9275], [5.373406, 7.149584, 8.942837], [5.373406, 8.940205, 7.152216], [7.154959, 0.002831, 0.005463], [7.154959, 1.80131, 1.803942], [8.916787, 0.002831, 1.809784], [8.916787, 1.807152, 0.005463], [7.154959, 0.002831, 3.592334], [7.154959, 1.796954, 5.370663], [8.933288, 0.002831, 5.370663], [8.936512, 1.795857, 3.58911], [7.154959, 0.002831, 7.148992], [7.154959, 1.80131, 8.937384], [8.916787, 0.002831, 8.931543], [8.936512, 1.795857, 7.152216], [7.154959, 3.589702, 0.005463], [7.154959, 5.368031, 1.799586], [8.936512, 3.586478, 1.798489], [8.933288, 5.368031, 0.005463], [7.154959, 3.584227, 3.58686], [7.154959, 5.368031, 5.370663], [8.938762, 3.584227, 5.370663], [8.938762, 5.368031, 3.58686], [7.154959, 3.584227, 7.154467], [7.154959, 5.368031, 8.94174], [8.936512, 3.586478, 8.942837], [8.938762, 5.368031, 7.154467], [7.154959, 7.14636, 0.005463], [7.154959, 8.934752, 1.803942], [8.936512, 7.149584, 1.798489], [8.916787, 8.92891, 0.005463], [7.154959, 7.151835, 3.58686], [7.154959, 8.939108, 5.370663], [8.938762, 7.151835, 5.370663], [8.936512, 8.940205, 3.58911], [7.154959, 7.151835, 7.154467], [7.154959, 8.934752, 8.937384], [8.936512, 7.149584, 8.942837], [8.936512, 8.940205, 7.152216], [1.789759, 0.002831, 0.005463]]}, "relaxed_by_dft_angstrom": {"symbols": ["Cu", "Cu", "Cu", "Cu", "Cu", "Cu", "Cu", "Cu", "Cu", "Cu", "Cu", "Cu", "Cu", "Cu", "Cu", "Cu", "Cu", "Cu", "Cu", "Cu", "Cu", "Cu", "Cu", "Cu", "Cu", "Cu", "Cu", "Cu", "Cu", "Cu", "Cu", "Cu", "Cu", "Cu", "Cu", "Cu", "Cu", "Cu", "Cu", "Cu", "Cu", "Cu", "Cu", "Cu", "Cu", "Cu", "Cu", "Cu", "Cu", "Cu", "Cu", "Cu", "Cu", "Cu", "Cu", "Cu", "Cu", "Cu", "Cu", "Cu", "Cu", "Cu", "Cu", "Cu", "Cu", "Cu", "Cu", "Cu", "Cu", "Cu", "Cu", "Cu", "Cu", "Cu", "Cu", "Cu", "Cu", "Cu", "Cu", "Cu", "Cu", "Cu", "Cu", "Cu", "Cu", "Cu", "Cu", "Cu", "Cu", "Cu", "Cu", "Cu", "Cu", "Cu", "Cu", "Cu", "Cu", "Cu", "Cu", "Cu", "Cu", "Cu", "Cu", "Cu", "Cu", "Cu", "Cu", "Cu", "C"], "cell": [[10.7304, 0.0, 0.0], [0.0, 10.7304, 0.0], [0.0, 0.0, 10.7304]], "positions": [[-0.11526, 0.002831, 0.005463], [-0.020619, 1.813209, 1.815841], [1.789759, 0.002831, 1.910482], [1.789759, 1.90785, 0.005463], [-0.016233, 0.002831, 3.609076], [-0.009685, 1.802275, 5.370663], [1.789759, 0.002831, 5.370663], [1.789759, 1.808823, 3.609076], [-0.016233, 0.002831, 7.13225], [-0.020619, 1.813209, 8.925485], [1.789759, 0.002831, 8.830844], [1.789759, 1.808823, 7.13225], [-0.016233, 3.606444, 0.005463], [-0.009685, 5.368031, 1.804907], [1.789759, 3.606444, 1.811455], [1.789759, 5.368031, 0.005463], [-0.004344, 3.587151, 3.589784], [-0.003318, 5.368031, 5.370663], [1.789759, 3.589063, 5.370663], [1.789759, 5.368031, 3.591695], [-0.004344, 3.587151, 7.151543], [-0.009685, 5.368031, 8.936419], [1.789759, 3.606444, 8.929872], [1.789759, 5.368031, 7.149631], [-0.016233, 7.129618, 0.005463], [-0.020619, 8.922853, 1.815841], [1.789759, 7.129618, 1.811455], [1.789759, 8.828212, 0.005463], [-0.004344, 7.148911, 3.589784], [-0.009685, 8.933787, 5.370663], [1.789759, 7.146999, 5.370663], [1.789759, 8.927239, 3.609076], [-0.004344, 7.148911, 7.151543], [-0.020619, 8.922853, 8.925485], [1.789759, 7.129618, 8.929872], [1.789759, 8.927239, 7.13225], [3.694778, 0.002831, 0.005463], [3.600137, 1.813209, 1.815841], [5.393372, 0.002831, 1.811455], [5.393372, 1.808823, 0.005463], [3.59575, 0.002831, 3.609076], [3.589203, 1.802275, 5.370663], [5.375991, 0.002831, 5.370663], [5.374079, 1.796934, 3.589784], [3.59575, 0.002831, 7.13225], [3.600137, 1.813209, 8.925485], [5.393372, 0.002831, 8.929872], [5.374079, 1.796934, 7.151543], [3.59575, 3.606444, 0.005463], [3.589203, 5.368031, 1.804907], [5.374079, 3.587151, 1.799566], [5.375991, 5.368031, 0.005463], [3.583862, 3.587151, 3.589784], [3.582836, 5.368031, 5.370663], [5.371851, 3.584923, 5.370663], [5.371851, 5.368031, 3.587556], [3.583862, 3.587151, 7.151543], [3.589203, 5.368031, 8.936419], [5.374079, 3.587151, 8.94176], [5.371851, 5.368031, 7.153771], [3.59575, 7.129618, 0.005463], [3.600137, 8.922853, 1.815841], [5.374079, 7.148911, 1.799566], [5.393372, 8.927239, 0.005463], [3.583862, 7.148911, 3.589784], [3.589203, 8.933787, 5.370663], [5.371851, 7.151139, 5.370663], [5.374079, 8.939128, 3.589784], [3.583862, 7.148911, 7.151543], [3.600137, 8.922853, 8.925485], [5.374079, 7.148911, 8.94176], [5.374079, 8.939128, 7.151543], [7.154959, 0.002831, 0.005463], [7.154959, 1.802275, 1.804907], [8.916546, 0.002831, 1.811455], [8.916546, 1.808823, 0.005463], [7.154959, 0.002831, 3.591695], [7.154959, 1.795908, 5.370663], [8.933927, 0.002831, 5.370663], [8.935838, 1.796934, 3.589784], [7.154959, 0.002831, 7.149631], [7.154959, 1.802275, 8.936419], [8.916546, 0.002831, 8.929872], [8.935838, 1.796934, 7.151543], [7.154959, 3.589063, 0.005463], [7.154959, 5.368031, 1.79854], [8.935838, 3.587151, 1.799566], [8.933927, 5.368031, 0.005463], [7.154959, 3.584923, 3.587556], [7.154959, 5.368031, 5.370663], [8.938067, 3.584923, 5.370663], [8.938067, 5.368031, 3.587556], [7.154959, 3.584923, 7.153771], [7.154959, 5.368031, 8.942786], [8.935838, 3.587151, 8.94176], [8.938067, 5.368031, 7.153771], [7.154959, 7.146999, 0.005463], [7.154959, 8.933787, 1.804907], [8.935838, 7.148911, 1.799566], [8.916546, 8.927239, 0.005463], [7.154959, 7.151139, 3.587556], [7.154959, 8.940154, 5.370663], [8.938067, 7.151139, 5.370663], [8.935838, 8.939128, 3.589784], [7.154959, 7.151139, 7.153771], [7.154959, 8.933787, 8.936419], [8.935838, 7.148911, 8.94176], [8.935838, 8.939128, 7.151543], [1.789759, 0.002831, 0.005463]]}}, {"cell": "clean Σ5(210) tilt boundary", "dft_version": "0.2.0", "k_mesh": [5, 4, 2], "energy_eV": -583541.2245810655, "stress_GPa": [[1.6863, 0.0022, -0.0422], [0.0022, 2.2322, -0.0148], [-0.0422, -0.0148, 0.4077]], "total_site_moment_bohr_magnetons": 0.0, "start_made_by": "relaxation in the learned potential PET-OMat", "start_angstrom": {"symbols": ["Cu", "Cu", "Cu", "Cu", "Cu", "Cu", "Cu", "Cu", "Cu", "Cu", "Cu", "Cu", "Cu", "Cu", "Cu", "Cu", "Cu", "Cu", "Cu", "Cu", "Cu", "Cu", "Cu", "Cu", "Cu", "Cu", "Cu", "Cu", "Cu", "Cu", "Cu", "Cu", "Cu", "Cu", "Cu", "Cu", "Cu", "Cu", "Cu", "Cu", "Cu", "Cu", "Cu", "Cu", "Cu", "Cu", "Cu", "Cu", "Cu", "Cu", "Cu", "Cu", "Cu", "Cu", "Cu", "Cu", "Cu", "Cu", "Cu", "Cu", "Cu", "Cu", "Cu", "Cu", "Cu", "Cu", "Cu", "Cu", "Cu", "Cu", "Cu", "Cu", "Cu", "Cu", "Cu", "Cu", "Cu", "Cu", "Cu", "Cu", "Cu", "Cu", "Cu", "Cu", "Cu", "Cu", "Cu", "Cu"], "cell": [[7.1536, 0.0, 0.0], [0.0, 7.997968, -0.0], [1.758593, 0.866447, 18.300013]], "positions": [[3.562939, 0.94351, 14.136372], [5.345896, 2.512504, 15.267033], [3.558247, 4.099285, 15.811182], [3.557075, 1.659672, 16.693875], [5.344671, 3.305756, 17.542357], [7.162472, 0.019972, 0.011272], [1.796867, 1.599619, 0.7802], [3.584463, 3.245703, 1.628682], [3.583291, 0.806091, 2.511375], [1.795642, 2.392871, 3.055524], [1.790199, 7.960849, 4.186185], [5.35631, 2.478692, 12.999108], [3.5673, 4.066663, 12.468196], [3.568505, 1.630725, 11.571535], [5.35801, 3.269943, 10.727348], [1.781552, 0.850951, 9.980081], [3.570769, 2.452688, 9.161279], [5.359986, 4.054424, 8.342476], [1.783528, 1.635432, 7.595209], [3.573033, 3.27465, 6.751022], [3.574239, 0.838712, 5.854361], [1.785228, 2.426683, 5.32345], [5.351339, 4.942494, 14.136372], [7.134296, 6.511488, 15.267033], [5.346647, 8.098268, 15.811182], [5.345475, 5.658656, 16.693875], [7.133071, 7.30474, 17.542357], [1.797272, 4.018956, 0.011272], [3.585267, 5.598603, 0.7802], [5.372863, 7.244687, 1.628682], [5.371691, 4.805074, 2.511375], [3.584042, 6.391855, 3.055524], [3.578599, 3.961865, 4.186185], [7.14471, 6.477676, 12.999108], [5.3557, 8.065647, 12.468196], [5.356905, 5.629709, 11.571535], [7.14641, 7.268927, 10.727348], [3.569952, 4.849935, 9.980081], [5.359169, 6.451671, 9.161279], [7.148386, 8.053408, 8.342476], [3.571928, 5.634416, 7.595209], [5.361433, 7.273634, 6.751022], [5.362639, 4.837696, 5.854361], [3.573628, 6.425667, 5.32345], [7.139739, 0.94351, 14.136372], [1.769096, 2.512504, 15.267033], [7.135047, 4.099285, 15.811182], [7.133875, 1.659672, 16.693875], [1.767871, 3.305756, 17.542357], [3.585672, 0.019972, 0.011272], [5.373667, 1.599619, 0.7802], [7.161263, 3.245703, 1.628682], [7.160091, 0.806091, 2.511375], [5.372442, 2.392871, 3.055524], [5.366999, 7.960849, 4.186185], [1.77951, 2.478692, 12.999108], [7.1441, 4.066663, 12.468196], [7.145305, 1.630725, 11.571535], [1.78121, 3.269943, 10.727348], [5.358352, 0.850951, 9.980081], [7.147569, 2.452688, 9.161279], [1.783186, 4.054424, 8.342476], [5.360328, 1.635432, 7.595209], [7.149833, 3.27465, 6.751022], [7.151039, 0.838712, 5.854361], [5.362028, 2.426683, 5.32345], [1.774539, 4.942494, 14.136372], [3.557496, 6.511488, 15.267033], [1.769847, 8.098268, 15.811182], [1.768675, 5.658656, 16.693875], [3.556271, 7.30474, 17.542357], [5.374072, 4.018956, 0.011272], [7.162067, 5.598603, 0.7802], [1.796063, 7.244687, 1.628682], [1.794891, 4.805074, 2.511375], [7.160842, 6.391855, 3.055524], [7.155399, 3.961865, 4.186185], [3.56791, 6.477676, 12.999108], [1.7789, 8.065647, 12.468196], [1.780105, 5.629709, 11.571535], [3.56961, 7.268927, 10.727348], [7.146752, 4.849935, 9.980081], [1.782369, 6.451671, 9.161279], [3.571586, 8.053408, 8.342476], [7.148728, 5.634416, 7.595209], [1.784633, 7.273634, 6.751022], [1.785839, 4.837696, 5.854361], [7.150428, 6.425667, 5.32345]]}, "relaxed_by_dft_angstrom": {"symbols": ["Cu", "Cu", "Cu", "Cu", "Cu", "Cu", "Cu", "Cu", "Cu", "Cu", "Cu", "Cu", "Cu", "Cu", "Cu", "Cu", "Cu", "Cu", "Cu", "Cu", "Cu", "Cu", "Cu", "Cu", "Cu", "Cu", "Cu", "Cu", "Cu", "Cu", "Cu", "Cu", "Cu", "Cu", "Cu", "Cu", "Cu", "Cu", "Cu", "Cu", "Cu", "Cu", "Cu", "Cu", "Cu", "Cu", "Cu", "Cu", "Cu", "Cu", "Cu", "Cu", "Cu", "Cu", "Cu", "Cu", "Cu", "Cu", "Cu", "Cu", "Cu", "Cu", "Cu", "Cu", "Cu", "Cu", "Cu", "Cu", "Cu", "Cu", "Cu", "Cu", "Cu", "Cu", "Cu", "Cu", "Cu", "Cu", "Cu", "Cu", "Cu", "Cu", "Cu", "Cu", "Cu", "Cu", "Cu", "Cu"], "cell": [[7.1536, 0.0, 0.0], [0.0, 7.997968, 0.0], [1.758593, 0.866447, 18.300013]], "positions": [[3.562939, 0.94351, 14.136372], [5.345896, 2.512504, 15.267033], [3.558247, 4.099284, 15.811182], [3.557075, 1.659672, 16.693875], [5.344671, 3.305756, 17.542357], [7.162473, 0.019972, 0.011272], [1.796867, 1.599619, 0.7802], [3.584463, 3.245703, 1.628682], [3.583291, 0.806091, 2.511375], [1.795642, 2.392871, 3.055524], [1.790199, 7.960849, 4.186185], [5.35631, 2.478692, 12.999108], [3.5673, 4.066663, 12.468196], [3.568505, 1.630725, 11.571535], [5.35801, 3.269943, 10.727348], [1.781552, 0.850951, 9.980081], [3.570769, 2.452687, 9.161279], [5.359986, 4.054424, 8.342476], [1.783528, 1.635432, 7.595209], [3.573033, 3.27465, 6.751022], [3.574239, 0.838712, 5.854361], [1.785228, 2.426683, 5.32345], [5.351339, 4.942494, 14.136372], [7.134296, 6.511488, 15.267033], [5.346647, 8.098268, 15.811182], [5.345475, 5.658656, 16.693875], [7.133071, 7.30474, 17.542357], [1.797273, 4.018956, 0.011272], [3.585267, 5.598603, 0.7802], [5.372863, 7.244687, 1.628682], [5.371691, 4.805075, 2.511375], [3.584042, 6.391855, 3.055524], [3.578599, 3.961865, 4.186185], [7.14471, 6.477676, 12.999108], [5.3557, 8.065647, 12.468196], [5.356905, 5.629709, 11.571535], [7.14641, 7.268927, 10.727348], [3.569952, 4.849935, 9.980081], [5.359169, 6.451672, 9.161279], [7.148386, 8.053408, 8.342476], [3.571928, 5.634416, 7.595209], [5.361433, 7.273634, 6.751022], [5.362639, 4.837696, 5.854361], [3.573628, 6.425667, 5.32345], [7.139739, 0.94351, 14.136372], [1.769096, 2.512504, 15.267033], [7.135047, 4.099284, 15.811182], [7.133875, 1.659672, 16.693875], [1.767871, 3.305756, 17.542357], [3.585673, 0.019972, 0.011272], [5.373667, 1.599619, 0.7802], [7.161263, 3.245703, 1.628682], [7.160091, 0.806091, 2.511375], [5.372442, 2.392871, 3.055524], [5.366999, 7.960849, 4.186185], [1.77951, 2.478692, 12.999108], [7.1441, 4.066663, 12.468196], [7.145305, 1.630725, 11.571535], [1.78121, 3.269943, 10.727348], [5.358352, 0.850951, 9.980081], [7.147569, 2.452687, 9.161279], [1.783186, 4.054424, 8.342476], [5.360328, 1.635432, 7.595209], [7.149833, 3.27465, 6.751022], [7.151039, 0.838712, 5.854361], [5.362028, 2.426683, 5.32345], [1.774539, 4.942494, 14.136372], [3.557496, 6.511488, 15.267033], [1.769847, 8.098268, 15.811182], [1.768675, 5.658656, 16.693875], [3.556271, 7.30474, 17.542357], [5.374073, 4.018956, 0.011272], [7.162067, 5.598603, 0.7802], [1.796063, 7.244687, 1.628682], [1.794891, 4.805075, 2.511375], [7.160842, 6.391855, 3.055524], [7.155399, 3.961865, 4.186185], [3.56791, 6.477676, 12.999108], [1.7789, 8.065647, 12.468196], [1.780105, 5.629709, 11.571535], [3.56961, 7.268927, 10.727348], [7.146752, 4.849935, 9.980081], [1.782369, 6.451672, 9.161279], [3.571586, 8.053408, 8.342476], [7.148728, 5.634416, 7.595209], [1.784633, 7.273634, 6.751022], [1.785839, 4.837696, 5.854361], [7.150428, 6.425667, 5.32345]]}}, {"cell": "Σ5(210) tilt boundary with one C", "site": "interstitial, 6 neighbours at 1.94–1.96 Å and the next at 3.24", "energy_from_the_grain_eV": -0.891, "k_mesh": [5, 4, 2], "energy_eV": -583791.0624732355, "stress_GPa": [[0.92, -0.0056, -0.0379], [-0.0056, 1.0086, 0.0136], [-0.0379, 0.0136, -0.9809]], "total_site_moment_bohr_magnetons": 0.0, "start_made_by": "relaxation in the learned potential PET-OMat", "start_angstrom": {"symbols": ["Cu", "Cu", "Cu", "Cu", "Cu", "Cu", "Cu", "Cu", "Cu", "Cu", "Cu", "Cu", "Cu", "Cu", "Cu", "Cu", "Cu", "Cu", "Cu", "Cu", "Cu", "Cu", "Cu", "Cu", "Cu", "Cu", "Cu", "Cu", "Cu", "Cu", "Cu", "Cu", "Cu", "Cu", "Cu", "Cu", "Cu", "Cu", "Cu", "Cu", "Cu", "Cu", "Cu", "Cu", "Cu", "Cu", "Cu", "Cu", "Cu", "Cu", "Cu", "Cu", "Cu", "Cu", "Cu", "Cu", "Cu", "Cu", "Cu", "Cu", "Cu", "Cu", "Cu", "Cu", "Cu", "Cu", "Cu", "Cu", "Cu", "Cu", "Cu", "Cu", "Cu", "Cu", "Cu", "Cu", "Cu", "Cu", "Cu", "Cu", "Cu", "Cu", "Cu", "Cu", "Cu", "Cu", "Cu", "Cu", "C"], "cell": [[7.1536, 0.0, 0.0], [0.0, 7.997968, 0.0], [1.758593, 0.866447, 18.300013]], "positions": [[3.710042, 0.86986, 14.141597], [5.346142, 2.493107, 15.284467], [3.57235, 4.094011, 15.857621], [3.563465, 1.66149, 16.755652], [5.343723, 3.292192, 17.571171], [7.161611, 0.008033, 0.047421], [1.795059, 1.591007, 0.81506], [3.583285, 3.239823, 1.652577], [3.581993, 0.803976, 2.541226], [1.794904, 2.392363, 3.072167], [1.78924, 7.963865, 4.198228], [5.35672, 2.482837, 12.99492], [3.584612, 4.085781, 12.427653], [3.577214, 1.654805, 11.520044], [5.359217, 3.277368, 10.710278], [1.782328, 0.858228, 9.958258], [3.571478, 2.466142, 9.136091], [5.360543, 4.067679, 8.327698], [1.784311, 1.649678, 7.58635], [3.574165, 3.29434, 6.742728], [3.574206, 0.858618, 5.844247], [1.785965, 2.447139, 5.329772], [5.35162, 4.912589, 14.142984], [7.107747, 6.46905, 15.285052], [5.345208, 8.075092, 15.914073], [5.344383, 5.644281, 16.740482], [7.14374, 7.284317, 17.572538], [1.797913, 4.0055, 0.047788], [3.584191, 5.58974, 0.805613], [5.373644, 7.238463, 1.654188], [5.370421, 4.803538, 2.533245], [3.583202, 6.389649, 3.069197], [3.579345, 3.967347, 4.193418], [7.119128, 6.459417, 12.998713], [5.355772, 8.065315, 12.376798], [5.358336, 5.63876, 11.538098], [7.159508, 7.269745, 10.712816], [3.572193, 4.857223, 9.957282], [5.360001, 6.463495, 9.148528], [7.150698, 8.065624, 8.329089], [3.572751, 5.649308, 7.588598], [5.362132, 7.290635, 6.74988], [5.363156, 4.859072, 5.845804], [3.574428, 6.446503, 5.329718], [6.9925, 0.869466, 14.145277], [1.765787, 2.554429, 15.308744], [7.118564, 4.095506, 15.859611], [7.125154, 1.660646, 16.756508], [1.766702, 3.303637, 17.582086], [3.58459, 0.005078, 0.058938], [5.373283, 1.59075, 0.814916], [7.160377, 3.24207, 1.656523], [7.159405, 0.804442, 2.538661], [5.371165, 2.391866, 3.071287], [5.368051, 7.96418, 4.198146], [1.782413, 2.544784, 12.968717], [7.129339, 4.085472, 12.430118], [7.138823, 1.654983, 11.521694], [1.781735, 3.288621, 10.697522], [5.359419, 0.854934, 9.947599], [7.148451, 2.465774, 9.136512], [1.784066, 4.069531, 8.322708], [5.361036, 1.648593, 7.583432], [7.149891, 3.294322, 6.743531], [7.152276, 0.858795, 5.844933], [5.362796, 2.447034, 5.328622], [1.774664, 4.935418, 14.14259], [3.582863, 6.46849, 15.284374], [1.768734, 8.058225, 15.854151], [1.768137, 5.636135, 16.71234], [3.544109, 7.284464, 17.57223], [5.371719, 4.005805, 0.048395], [7.161505, 5.583477, 0.802075], [1.793397, 7.238411, 1.654101], [1.79448, 4.803875, 2.533808], [7.159608, 6.387618, 3.068474], [7.154859, 3.967079, 4.196036], [3.59491, 6.45796, 12.998132], [1.780721, 8.05003, 12.438719], [1.780519, 5.629639, 11.568754], [3.557988, 7.269216, 10.71249], [7.146238, 4.857028, 9.957313], [1.783005, 6.456578, 9.152381], [3.570738, 8.065621, 8.328948], [7.149257, 5.649234, 7.588696], [1.785094, 7.290022, 6.751096], [1.786696, 4.85906, 5.84192], [7.151244, 6.445855, 5.329481], [1.773711, 8.99743, 14.14461]]}, "relaxed_by_dft_angstrom": {"symbols": ["Cu", "Cu", "Cu", "Cu", "Cu", "Cu", "Cu", "Cu", "Cu", "Cu", "Cu", "Cu", "Cu", "Cu", "Cu", "Cu", "Cu", "Cu", "Cu", "Cu", "Cu", "Cu", "Cu", "Cu", "Cu", "Cu", "Cu", "Cu", "Cu", "Cu", "Cu", "Cu", "Cu", "Cu", "Cu", "Cu", "Cu", "Cu", "Cu", "Cu", "Cu", "Cu", "Cu", "Cu", "Cu", "Cu", "Cu", "Cu", "Cu", "Cu", "Cu", "Cu", "Cu", "Cu", "Cu", "Cu", "Cu", "Cu", "Cu", "Cu", "Cu", "Cu", "Cu", "Cu", "Cu", "Cu", "Cu", "Cu", "Cu", "Cu", "Cu", "Cu", "Cu", "Cu", "Cu", "Cu", "Cu", "Cu", "Cu", "Cu", "Cu", "Cu", "Cu", "Cu", "Cu", "Cu", "Cu", "Cu", "C"], "cell": [[7.1536, 0.0, 0.0], [0.0, 7.997968, 0.0], [1.758593, 0.866447, 18.300013]], "positions": [[3.719931, 0.864465, 14.142127], [5.345623, 2.493767, 15.28699], [3.572505, 4.09349, 15.87419], [3.564699, 1.660208, 16.759048], [5.343675, 3.292986, 17.572491], [7.161853, 0.008118, 0.04965], [1.796469, 1.593121, 0.816375], [3.583307, 3.241131, 1.658253], [3.58109, 0.808649, 2.531356], [1.793624, 2.396148, 3.075185], [1.788037, 7.974343, 4.199846], [5.357725, 2.480115, 12.992042], [3.586122, 4.08315, 12.418369], [3.578609, 1.651027, 11.515687], [5.358858, 3.27337, 10.709713], [1.782453, 0.854617, 9.954918], [3.57272, 2.46302, 9.132189], [5.36102, 4.064995, 8.32464], [1.783986, 1.651472, 7.585603], [3.574277, 3.295503, 6.740551], [3.573555, 0.862582, 5.855305], [1.785639, 2.450689, 5.328243], [5.351895, 4.915603, 14.14303], [7.110077, 6.462787, 15.282606], [5.345518, 8.067628, 15.920285], [5.344095, 5.645562, 16.737919], [7.145824, 7.284041, 17.570199], [1.796973, 4.005262, 0.053261], [3.583351, 5.589502, 0.803831], [5.372999, 7.238082, 1.656033], [5.368906, 4.808896, 2.52831], [3.582516, 6.396692, 3.069643], [3.579286, 3.974524, 4.193992], [7.123611, 6.454393, 12.99802], [5.356703, 8.056277, 12.37078], [5.357938, 5.63812, 11.541442], [7.161426, 7.266074, 10.710781], [3.572149, 4.852261, 9.956147], [5.361081, 6.457914, 9.149619], [7.150408, 8.063549, 8.325383], [3.574406, 5.651412, 7.589163], [5.362633, 7.29241, 6.748773], [5.362668, 4.862966, 5.860488], [3.575274, 6.450159, 5.327819], [6.982334, 0.861355, 14.145586], [1.767037, 2.562151, 15.312626], [7.118321, 4.093867, 15.876339], [7.124512, 1.659998, 16.758915], [1.76714, 3.299596, 17.589137], [3.584183, 0.003382, 0.060054], [5.371392, 1.592081, 0.815042], [7.16033, 3.246701, 1.661063], [7.160318, 0.808787, 2.524106], [5.372263, 2.394331, 3.072603], [5.36877, 7.976708, 4.200092], [1.781767, 2.553215, 12.960855], [7.128741, 4.083333, 12.4179], [7.137646, 1.650404, 11.517158], [1.782209, 3.279696, 10.688148], [5.359513, 0.849925, 9.945372], [7.147316, 2.462845, 9.134804], [1.783844, 4.069328, 8.319402], [5.361244, 1.649765, 7.581568], [7.149695, 3.294579, 6.741952], [7.152418, 0.863272, 5.855123], [5.362479, 2.449927, 5.325892], [1.77431, 4.926842, 14.142515], [3.579186, 6.463749, 15.282436], [1.768516, 8.056703, 15.856794], [1.767865, 5.63231, 16.713797], [3.541933, 7.284292, 17.569689], [5.372144, 4.005894, 0.053527], [7.160811, 5.585975, 0.802797], [1.79375, 7.237705, 1.654621], [1.795392, 4.808232, 2.527601], [7.16013, 6.394872, 3.070592], [7.154471, 3.976427, 4.196461], [3.592278, 6.453939, 12.998517], [1.780759, 8.046197, 12.434083], [1.781736, 5.621218, 11.569305], [3.556116, 7.265102, 10.710365], [7.146483, 4.852918, 9.956516], [1.782984, 6.452507, 9.151838], [3.571316, 8.062355, 8.325752], [7.148206, 5.65053, 7.588823], [1.784409, 7.290754, 6.749546], [1.786368, 4.863904, 5.855848], [7.149933, 6.449196, 5.328747], [1.774028, 9.01064, 14.142127]]}}, {"cell": "Σ5(210) tilt boundary with one C", "site": "interstitial, 7 neighbours at 2.05–2.13 Å and the next at 2.78", "energy_from_the_grain_eV": -0.859, "k_mesh": [5, 4, 2], "energy_eV": -583791.0559880832, "stress_GPa": [[1.5675, -0.0069, -0.0737], [-0.0069, 1.5719, 0.0398], [-0.0737, 0.0398, -0.2828]], "total_site_moment_bohr_magnetons": 0.0, "start_made_by": "relaxation in the learned potential PET-OMat", "start_angstrom": {"symbols": ["Cu", "Cu", "Cu", "Cu", "Cu", "Cu", "Cu", "Cu", "Cu", "Cu", "Cu", "Cu", "Cu", "Cu", "Cu", "Cu", "Cu", "Cu", "Cu", "Cu", "Cu", "Cu", "Cu", "Cu", "Cu", "Cu", "Cu", "Cu", "Cu", "Cu", "Cu", "Cu", "Cu", "Cu", "Cu", "Cu", "Cu", "Cu", "Cu", "Cu", "Cu", "Cu", "Cu", "Cu", "Cu", "Cu", "Cu", "Cu", "Cu", "Cu", "Cu", "Cu", "Cu", "Cu", "Cu", "Cu", "Cu", "Cu", "Cu", "Cu", "Cu", "Cu", "Cu", "Cu", "Cu", "Cu", "Cu", "Cu", "Cu", "Cu", "Cu", "Cu", "Cu", "Cu", "Cu", "Cu", "Cu", "Cu", "Cu", "Cu", "Cu", "Cu", "Cu", "Cu", "Cu", "Cu", "Cu", "Cu", "C"], "cell": [[7.1536, 0.0, 0.0], [0.0, 7.997968, 0.0], [1.758593, 0.866447, 18.300013]], "positions": [[3.612794, 1.012231, 14.128041], [5.356645, 2.486963, 15.264148], [3.58871, 4.065737, 15.838271], [3.566639, 1.634068, 16.693528], [5.355102, 3.284003, 17.546015], [7.172663, -0.008967, -0.012046], [1.809412, 1.574368, 0.780507], [3.594065, 3.227358, 1.630531], [3.592712, 0.787112, 2.509004], [1.803537, 2.373155, 3.050931], [1.79814, 7.94697, 4.177506], [5.364088, 2.465481, 12.985115], [3.597316, 4.048144, 12.422782], [3.575087, 1.617063, 11.555426], [5.366547, 3.25763, 10.70832], [1.790254, 0.833108, 9.983408], [3.581693, 2.438181, 9.144119], [5.368866, 4.0438, 8.324743], [1.792639, 1.621919, 7.589205], [3.582076, 3.263005, 6.740457], [3.583675, 0.828613, 5.841015], [1.794031, 2.414227, 5.317967], [5.36054, 4.945787, 14.128611], [7.190845, 6.47523, 15.266666], [5.356506, 8.056601, 15.796573], [5.356106, 5.655881, 16.668045], [7.139099, 7.280942, 17.542405], [1.818287, 3.997435, 0.018203], [3.595338, 5.576779, 0.780727], [5.383254, 7.223679, 1.622705], [5.38174, 4.786988, 2.517931], [3.593558, 6.375602, 3.048601], [3.587116, 3.942223, 4.181593], [7.204402, 6.453558, 12.980496], [5.364774, 8.036421, 12.46431], [5.365125, 5.639592, 11.584228], [7.150393, 7.256436, 10.70873], [3.592507, 4.838586, 9.956754], [5.367981, 6.441299, 9.141748], [7.157042, 8.042579, 8.329149], [3.581838, 5.622991, 7.576985], [5.369767, 7.263437, 6.736361], [5.3715, 4.827436, 5.836384], [3.582195, 6.416123, 5.312141], [7.108994, 1.014207, 14.128386], [1.779191, 2.526558, 15.265448], [7.12449, 4.066539, 15.837383], [7.144732, 1.633608, 16.693564], [1.777686, 3.27108, 17.554964], [3.595686, -0.002068, 0.00821], [5.381132, 1.574055, 0.780314], [7.171191, 3.22728, 1.627572], [7.169946, 0.785907, 2.496797], [5.383672, 2.373004, 3.049816], [5.378423, 7.946296, 4.176569], [1.788431, 2.511818, 12.98748], [7.131789, 4.04725, 12.423625], [7.155982, 1.617865, 11.55532], [1.790004, 3.246467, 10.698239], [5.367204, 0.840149, 9.967274], [7.154317, 2.438287, 9.143909], [1.792193, 4.044362, 8.32681], [5.369232, 1.622146, 7.582045], [7.158759, 3.263567, 6.740347], [7.159817, 0.828539, 5.842477], [5.371584, 2.415912, 5.3156], [1.784906, 4.835973, 14.128548], [3.522233, 6.473895, 15.26814], [1.780127, 8.108007, 15.745212], [1.778574, 5.606518, 16.758283], [3.570387, 7.281108, 17.542965], [5.373336, 3.997446, 0.018856], [7.171833, 5.581729, 0.790235], [1.80507, 7.223758, 1.622908], [1.803958, 4.787208, 2.516881], [7.170261, 6.377505, 3.053133], [7.166165, 3.944436, 4.18113], [3.525369, 6.456005, 12.982002], [1.78706, 8.093796, 12.510462], [1.789602, 5.59008, 11.486677], [3.583072, 7.256155, 10.709067], [7.141827, 4.838513, 9.957926], [1.791439, 6.445945, 9.133414], [3.580837, 8.042695, 8.329617], [7.156972, 5.622695, 7.578614], [1.794332, 7.265266, 6.73623], [1.795247, 4.826934, 5.840473], [7.160245, 6.416182, 5.315643], [1.782639, 6.855012, 14.131723]]}, "relaxed_by_dft_angstrom": {"symbols": ["Cu", "Cu", "Cu", "Cu", "Cu", "Cu", "Cu", "Cu", "Cu", "Cu", "Cu", "Cu", "Cu", "Cu", "Cu", "Cu", "Cu", "Cu", "Cu", "Cu", "Cu", "Cu", "Cu", "Cu", "Cu", "Cu", "Cu", "Cu", "Cu", "Cu", "Cu", "Cu", "Cu", "Cu", "Cu", "Cu", "Cu", "Cu", "Cu", "Cu", "Cu", "Cu", "Cu", "Cu", "Cu", "Cu", "Cu", "Cu", "Cu", "Cu", "Cu", "Cu", "Cu", "Cu", "Cu", "Cu", "Cu", "Cu", "Cu", "Cu", "Cu", "Cu", "Cu", "Cu", "Cu", "Cu", "Cu", "Cu", "Cu", "Cu", "Cu", "Cu", "Cu", "Cu", "Cu", "Cu", "Cu", "Cu", "Cu", "Cu", "Cu", "Cu", "Cu", "Cu", "Cu", "Cu", "Cu", "Cu", "C"], "cell": [[7.1536, 0.0, 0.0], [0.0, 7.997968, 0.0], [1.758593, 0.866447, 18.300013]], "positions": [[3.603361, 0.99475, 14.128661], [5.357036, 2.475704, 15.261137], [3.588475, 4.062826, 15.841614], [3.569162, 1.634115, 16.696088], [5.355005, 3.281587, 17.543011], [7.172965, -0.007569, -0.002046], [1.80934, 1.577728, 0.782261], [3.592839, 3.227723, 1.630446], [3.592346, 0.793457, 2.502262], [1.802424, 2.380428, 3.053095], [1.797119, 7.95412, 4.177023], [5.364437, 2.455787, 12.987904], [3.595845, 4.044485, 12.417633], [3.576956, 1.61537, 11.556328], [5.36664, 3.2525, 10.709836], [1.789873, 0.831107, 9.976669], [3.582104, 2.436292, 9.144353], [5.369118, 4.042218, 8.324694], [1.792397, 1.626284, 7.588419], [3.582218, 3.265299, 6.740097], [3.582756, 0.832144, 5.848607], [1.794407, 2.420162, 5.317166], [5.360934, 4.937335, 14.127398], [7.190508, 6.474261, 15.264999], [5.357079, 8.056161, 15.814379], [5.356357, 5.653563, 16.666681], [7.142992, 7.278769, 17.543504], [1.817701, 3.995286, 0.013512], [3.594511, 5.578302, 0.778388], [5.381415, 7.225714, 1.627466], [5.381354, 4.792215, 2.500651], [3.59267, 6.379858, 3.050862], [3.585884, 3.953553, 4.180824], [7.206461, 6.450586, 12.979982], [5.365242, 8.033046, 12.455285], [5.365299, 5.636622, 11.585578], [7.153139, 7.251353, 10.706523], [3.592984, 4.835196, 9.95801], [5.367641, 6.440899, 9.142359], [7.155496, 8.042714, 8.324246], [3.5826, 5.625374, 7.578574], [5.370255, 7.265584, 6.733739], [5.371902, 4.831429, 5.848529], [3.582574, 6.41854, 5.311475], [7.119173, 0.995293, 14.130987], [1.779683, 2.521831, 15.264587], [7.125038, 4.063298, 15.842309], [7.143062, 1.635081, 16.696788], [1.777796, 3.268789, 17.552161], [3.595325, -0.003233, 0.014062], [5.380008, 1.576956, 0.782411], [7.171646, 3.228991, 1.626387], [7.169896, 0.792455, 2.48771], [5.383593, 2.381186, 3.051345], [5.378107, 7.952352, 4.177922], [1.788665, 2.507219, 12.989847], [7.134064, 4.043496, 12.418791], [7.154383, 1.616376, 11.556156], [1.790303, 3.241135, 10.70024], [5.367479, 0.83678, 9.965639], [7.153991, 2.438333, 9.143394], [1.791991, 4.044451, 8.328952], [5.369521, 1.624888, 7.580411], [7.159035, 3.266692, 6.738176], [7.160469, 0.832384, 5.848517], [5.371382, 2.421594, 5.314507], [1.784088, 4.836077, 14.128991], [3.523306, 6.473207, 15.266731], [1.780543, 8.102473, 15.796391], [1.778823, 5.602661, 16.757779], [3.567333, 7.278044, 17.543609], [5.37357, 3.995151, 0.015437], [7.172265, 5.582813, 0.790528], [1.806654, 7.225788, 1.626632], [1.803977, 4.79204, 2.49842], [7.170828, 6.382968, 3.055314], [7.165974, 3.955439, 4.176954], [3.523029, 6.451727, 12.981397], [1.787405, 8.086972, 12.464976], [1.789148, 5.582769, 11.482612], [3.580029, 7.251467, 10.707514], [7.141228, 4.835365, 9.96045], [1.791654, 6.446194, 9.131696], [3.581837, 8.042344, 8.324388], [7.156203, 5.625257, 7.582067], [1.793739, 7.26834, 6.732038], [1.794727, 4.831649, 5.853314], [7.159929, 6.41651, 5.315707], [1.783832, 6.884984, 14.136167]]}}, {"cell": "Σ5(210) tilt boundary with one C", "site": "in place of one Cu, 0.4 Å from site 1, with like sites only 2.27 Å apart, 7 neighbours at 1.99–2.18 Å and the next at 2.94", "energy_from_the_grain_eV": -0.671, "k_mesh": [5, 4, 2], "energy_eV": -577159.6159129161, "stress_GPa": [[2.6742, -0.008, -0.0632], [-0.008, 3.4077, -0.1391], [-0.0632, -0.1391, 1.6177]], "total_site_moment_bohr_magnetons": 0.0, "start_made_by": "relaxation in the learned potential PET-OMat", "start_angstrom": {"symbols": ["Cu", "Cu", "Cu", "Cu", "Cu", "Cu", "Cu", "Cu", "Cu", "Cu", "Cu", "Cu", "Cu", "Cu", "Cu", "Cu", "Cu", "Cu", "Cu", "Cu", "Cu", "Cu", "Cu", "Cu", "Cu", "Cu", "Cu", "Cu", "Cu", "Cu", "Cu", "Cu", "Cu", "Cu", "Cu", "Cu", "Cu", "Cu", "Cu", "Cu", "Cu", "Cu", "Cu", "Cu", "Cu", "Cu", "Cu", "Cu", "Cu", "Cu", "Cu", "Cu", "Cu", "Cu", "Cu", "Cu", "Cu", "Cu", "Cu", "Cu", "Cu", "Cu", "Cu", "Cu", "Cu", "Cu", "Cu", "Cu", "Cu", "Cu", "Cu", "Cu", "Cu", "Cu", "Cu", "Cu", "Cu", "Cu", "Cu", "Cu", "Cu", "Cu", "Cu", "Cu", "Cu", "Cu", "Cu", "C"], "cell": [[7.1536, 0.0, 0.0], [0.0, 7.997968, 0.0], [1.758593, 0.866447, 18.300013]], "positions": [[3.564136, 0.950154, 14.133398], [5.346408, 2.491424, 15.272966], [3.558264, 4.079939, 15.844097], [3.551563, 1.621834, 16.694937], [5.344062, 3.273136, 17.562367], [7.16201, -0.016073, 0.056649], [1.786642, 1.53788, 0.775753], [3.583463, 3.272643, 1.619087], [3.582323, 0.721237, 2.345881], [1.902714, 2.325945, 3.043314], [2.033624, 8.023514, 4.172424], [5.354761, 2.5244, 12.99367], [3.567876, 4.11299, 12.446434], [3.570081, 1.676824, 11.546236], [5.356045, 3.313301, 10.702536], [1.788843, 0.889928, 9.96456], [3.571411, 2.50749, 9.106015], [5.372034, 4.095855, 8.275451], [1.780808, 1.650779, 7.576696], [3.573522, 3.454016, 6.685272], [3.575631, 0.83572, 5.974484], [1.850295, 2.455539, 5.332252], [5.353195, 4.947594, 14.155541], [7.137394, 6.48719, 15.305053], [5.346023, 8.068173, 15.82329], [5.344823, 5.642325, 16.745784], [7.162469, 7.272715, 17.604919], [1.779949, 3.997785, 0.066525], [3.584638, 5.593155, 0.820335], [5.473909, 7.179493, 1.753309], [5.459582, 4.779301, 2.634931], [3.582423, 6.321681, 3.077107], [3.579164, 3.997194, 4.199539], [7.143798, 6.516831, 13.024081], [5.354306, 8.107578, 12.457486], [5.359099, 5.670866, 11.569923], [7.146169, 7.306571, 10.73767], [3.57005, 4.886504, 9.958712], [5.377307, 6.489572, 9.147684], [7.149029, 8.103885, 8.349082], [3.571652, 5.705365, 7.624823], [5.447726, 7.271483, 6.660529], [5.711833, 5.02889, 5.460545], [3.574894, 6.330937, 5.369118], [7.138929, 0.950056, 14.135234], [1.768608, 2.495011, 15.2588], [7.134193, 4.080059, 15.845094], [7.138781, 1.621803, 16.695705], [1.767456, 3.268638, 17.54236], [3.585127, -0.046303, -0.001556], [5.382538, 1.537416, 0.7761], [7.160098, 3.140575, 1.629463], [7.159055, 0.780918, 2.692444], [5.26233, 2.324385, 3.043088], [5.125606, 8.021749, 4.173473], [1.781203, 2.52368, 12.984078], [7.143778, 4.112367, 12.437478], [7.143845, 1.676915, 11.555035], [1.783004, 3.31408, 10.698298], [5.351457, 0.889203, 9.963745], [7.147154, 2.496919, 9.135712], [1.771677, 4.095685, 8.273894], [5.363304, 1.651378, 7.576279], [7.149917, 3.222386, 6.706723], [7.152143, 0.713093, 5.540705], [5.299791, 2.457504, 5.331659], [1.773063, 4.945783, 14.155771], [3.553872, 6.487123, 15.303716], [1.769517, 8.076059, 15.822209], [1.768473, 5.645559, 16.758689], [3.525679, 7.272928, 17.604607], [5.389967, 3.997537, 0.066048], [7.160566, 5.570872, 0.956497], [1.692291, 7.179123, 1.753519], [1.703757, 4.780056, 2.636204], [7.15939, 6.419035, 3.73422], [7.156276, 3.522837, 4.087546], [3.568473, 6.515858, 13.02173], [1.780169, 8.106926, 12.456447], [1.777898, 5.670267, 11.571994], [3.569541, 7.29907, 10.72883], [7.1468, 4.891432, 9.933399], [1.764174, 6.489071, 9.149156], [3.571535, 8.064452, 8.328616], [7.149278, 5.656449, 7.514427], [1.700777, 7.271265, 6.660014], [1.442967, 5.024739, 5.469069], [7.151798, 6.576155, 5.724743]]}, "relaxed_by_dft_angstrom": {"symbols": ["Cu", "Cu", "Cu", "Cu", "Cu", "Cu", "Cu", "Cu", "Cu", "Cu", "Cu", "Cu", "Cu", "Cu", "Cu", "Cu", "Cu", "Cu", "Cu", "Cu", "Cu", "Cu", "Cu", "Cu", "Cu", "Cu", "Cu", "Cu", "Cu", "Cu", "Cu", "Cu", "Cu", "Cu", "Cu", "Cu", "Cu", "Cu", "Cu", "Cu", "Cu", "Cu", "Cu", "Cu", "Cu", "Cu", "Cu", "Cu", "Cu", "Cu", "Cu", "Cu", "Cu", "Cu", "Cu", "Cu", "Cu", "Cu", "Cu", "Cu", "Cu", "Cu", "Cu", "Cu", "Cu", "Cu", "Cu", "Cu", "Cu", "Cu", "Cu", "Cu", "Cu", "Cu", "Cu", "Cu", "Cu", "Cu", "Cu", "Cu", "Cu", "Cu", "Cu", "Cu", "Cu", "Cu", "Cu", "C"], "cell": [[7.1536, 0.0, 0.0], [0.0, 7.997968, 0.0], [1.758593, 0.866447, 18.300013]], "positions": [[3.561161, 0.941957, 14.131024], [5.346451, 2.490532, 15.268444], [3.556646, 4.077869, 15.857758], [3.555046, 1.621142, 16.693686], [5.344581, 3.270692, 17.562442], [7.160994, -0.017082, 0.048501], [1.787219, 1.537431, 0.777516], [3.582492, 3.266531, 1.624788], [3.581818, 0.729452, 2.358155], [1.889691, 2.331606, 3.046021], [2.020156, 8.031511, 4.173767], [5.355636, 2.518226, 12.989809], [3.568023, 4.109451, 12.439641], [3.568992, 1.680314, 11.544744], [5.354339, 3.313441, 10.69757], [1.789233, 0.891055, 9.9625], [3.57166, 2.509202, 9.099641], [5.374491, 4.100963, 8.269024], [1.781096, 1.651622, 7.573896], [3.575486, 3.452257, 6.680508], [3.574856, 0.836551, 5.969832], [1.848937, 2.456386, 5.329143], [5.353519, 4.940652, 14.154629], [7.136992, 6.484713, 15.299528], [5.347157, 8.067095, 15.833285], [5.345152, 5.641714, 16.74391], [7.157921, 7.27023, 17.601695], [1.780896, 3.997833, 0.066317], [3.584227, 5.589078, 0.824777], [5.472921, 7.180389, 1.751392], [5.456605, 4.784783, 2.617829], [3.582609, 6.333116, 3.078094], [3.580047, 4.002344, 4.190381], [7.14435, 6.513198, 13.021349], [5.353349, 8.104438, 12.448261], [5.356758, 5.670665, 11.573003], [7.146236, 7.304816, 10.733387], [3.570082, 4.888588, 9.958269], [5.375163, 6.488986, 9.149146], [7.149465, 8.110771, 8.351287], [3.57159, 5.704475, 7.614542], [5.44483, 7.273878, 6.668343], [5.686541, 5.010232, 5.502455], [3.576309, 6.345062, 5.361404], [7.140992, 0.943586, 14.131632], [1.768994, 2.489522, 15.255754], [7.135687, 4.078068, 15.857792], [7.135841, 1.620959, 16.695353], [1.767553, 3.264655, 17.54185], [3.586298, -0.047375, 0.008639], [5.381555, 1.537338, 0.778751], [7.160338, 3.142045, 1.627243], [7.158636, 0.778426, 2.669313], [5.274326, 2.331239, 3.04512], [5.137389, 8.033025, 4.174773], [1.779747, 2.520678, 12.981753], [7.143751, 4.109172, 12.424285], [7.144327, 1.675392, 11.553983], [1.785326, 3.313431, 10.692868], [5.350897, 0.890605, 9.964052], [7.147419, 2.499417, 9.136785], [1.771088, 4.100453, 8.266534], [5.363612, 1.652086, 7.574871], [7.150667, 3.213855, 6.704336], [7.154523, 0.735849, 5.576282], [5.303052, 2.453427, 5.328667], [1.771317, 4.942051, 14.157652], [3.554673, 6.483371, 15.297287], [1.769138, 8.071222, 15.834318], [1.767701, 5.646418, 16.760993], [3.530355, 7.271261, 17.599606], [5.38826, 3.996822, 0.066801], [7.160251, 5.574755, 0.95196], [1.692992, 7.179494, 1.750238], [1.70523, 4.78576, 2.622073], [7.153598, 6.402085, 3.734743], [7.155087, 3.55523, 4.088674], [3.56841, 6.512651, 13.019483], [1.780412, 8.104181, 12.442462], [1.780704, 5.669847, 11.574797], [3.569483, 7.300086, 10.726646], [7.148204, 4.893645, 9.941186], [1.767388, 6.489211, 9.150796], [3.571335, 8.064563, 8.32417], [7.150367, 5.659969, 7.532135], [1.705414, 7.272647, 6.670675], [1.465395, 5.012205, 5.500392], [7.152748, 6.562183, 5.722309]]}}, {"cell": "clean Σ9(221) tilt boundary", "dft_version": "0.2.0", "k_mesh": [4, 4, 2], "energy_eV": -636592.3994712739, "stress_GPa": [[0.9708, -0.0, -0.0], [-0.0, -0.3315, -0.0619], [-0.0, -0.0619, -0.0917]], "total_site_moment_bohr_magnetons": 0.0, "start_made_by": "relaxation in the learned potential PET-OMat", "start_angstrom": {"symbols": ["Cu", "Cu", "Cu", "Cu", "Cu", "Cu", "Cu", "Cu", "Cu", "Cu", "Cu", "Cu", "Cu", "Cu", "Cu", "Cu", "Cu", "Cu", "Cu", "Cu", "Cu", "Cu", "Cu", "Cu", "Cu", "Cu", "Cu", "Cu", "Cu", "Cu", "Cu", "Cu", "Cu", "Cu", "Cu", "Cu", "Cu", "Cu", "Cu", "Cu", "Cu", "Cu", "Cu", "Cu", "Cu", "Cu", "Cu", "Cu", "Cu", "Cu", "Cu", "Cu", "Cu", "Cu", "Cu", "Cu", "Cu", "Cu", "Cu", "Cu", "Cu", "Cu", "Cu", "Cu", "Cu", "Cu", "Cu", "Cu", "Cu", "Cu", "Cu", "Cu", "Cu", "Cu", "Cu", "Cu", "Cu", "Cu", "Cu", "Cu", "Cu", "Cu", "Cu", "Cu", "Cu", "Cu", "Cu", "Cu", "Cu", "Cu", "Cu", "Cu", "Cu", "Cu", "Cu", "Cu"], "cell": [[7.587539, -0.0, -0.0], [-0.0, 7.587539, -0.0], [-0.0, 2.402721, 19.598203]], "positions": [[5.68812, 9.375625, 15.15162], [6.95271, 3.921961, 15.783178], [5.68812, 6.052104, 16.300645], [6.95271, 8.132839, 16.919518], [5.68812, 2.650113, 17.546011], [6.95271, 4.77967, 18.116128], [5.68812, 6.873918, 18.711357], [6.95271, 8.972831, 19.317715], [0.629761, 1.107482, 0.306869], [1.894351, 3.206395, 0.913228], [0.629761, 5.300643, 1.508456], [1.894351, 7.430201, 2.078573], [0.629761, 1.947474, 2.705067], [1.894351, 4.02821, 3.323939], [0.629761, 6.158352, 3.841406], [1.894351, 0.704688, 4.472964], [6.95271, 7.332763, 14.467547], [6.95271, 3.095107, 13.490438], [5.68812, 5.159107, 13.942937], [0.629761, 6.926762, 12.363475], [6.95271, 8.973816, 11.868933], [0.629761, 3.618457, 11.425226], [6.95271, 5.651525, 10.679329], [0.629761, 7.741264, 10.023437], [6.95271, 2.33905, 9.601147], [0.629761, 4.428788, 8.945255], [6.95271, 6.461857, 8.199358], [0.629761, 1.106497, 7.755652], [6.95271, 3.153552, 7.26111], [1.894351, 4.921206, 5.681647], [0.629761, 6.985206, 6.134146], [0.629761, 2.74755, 5.157038], [0.629761, 9.375625, 15.15162], [1.894351, 3.921961, 15.783178], [0.629761, 6.052104, 16.300645], [1.894351, 8.132839, 16.919518], [0.629761, 2.650113, 17.546011], [1.894351, 4.77967, 18.116128], [0.629761, 6.873918, 18.711357], [1.894351, 8.972831, 19.317715], [3.15894, 1.107482, 0.306869], [4.42353, 3.206395, 0.913228], [3.15894, 5.300643, 1.508456], [4.42353, 7.430201, 2.078573], [3.15894, 1.947474, 2.705067], [4.42353, 4.02821, 3.323939], [3.15894, 6.158352, 3.841406], [4.42353, 0.704688, 4.472964], [1.894351, 7.332763, 14.467547], [1.894351, 3.095107, 13.490438], [0.629761, 5.159107, 13.942937], [3.15894, 6.926762, 12.363475], [1.894351, 8.973816, 11.868933], [3.15894, 3.618457, 11.425226], [1.894351, 5.651525, 10.679329], [3.15894, 7.741264, 10.023437], [1.894351, 2.33905, 9.601147], [3.15894, 4.428788, 8.945255], [1.894351, 6.461857, 8.199358], [3.15894, 1.106497, 7.755652], [1.894351, 3.153552, 7.26111], [4.42353, 4.921206, 5.681647], [3.15894, 6.985206, 6.134146], [3.15894, 2.74755, 5.157038], [3.15894, 9.375625, 15.15162], [4.42353, 3.921961, 15.783178], [3.15894, 6.052104, 16.300645], [4.42353, 8.132839, 16.919518], [3.15894, 2.650113, 17.546011], [4.42353, 4.77967, 18.116128], [3.15894, 6.873918, 18.711357], [4.42353, 8.972831, 19.317715], [5.68812, 1.107482, 0.306869], [6.95271, 3.206395, 0.913228], [5.68812, 5.300643, 1.508456], [6.95271, 7.430201, 2.078573], [5.68812, 1.947474, 2.705067], [6.95271, 4.02821, 3.323939], [5.68812, 6.158352, 3.841406], [6.95271, 0.704688, 4.472964], [4.42353, 7.332763, 14.467547], [4.42353, 3.095107, 13.490438], [3.15894, 5.159107, 13.942937], [5.68812, 6.926762, 12.363475], [4.42353, 8.973816, 11.868933], [5.68812, 3.618457, 11.425226], [4.42353, 5.651525, 10.679329], [5.68812, 7.741264, 10.023437], [4.42353, 2.33905, 9.601147], [5.68812, 4.428788, 8.945255], [4.42353, 6.461857, 8.199358], [5.68812, 1.106497, 7.755652], [4.42353, 3.153552, 7.26111], [6.95271, 4.921206, 5.681647], [5.68812, 6.985206, 6.134146], [5.68812, 2.74755, 5.157038]]}, "relaxed_by_dft_angstrom": {"symbols": ["Cu", "Cu", "Cu", "Cu", "Cu", "Cu", "Cu", "Cu", "Cu", "Cu", "Cu", "Cu", "Cu", "Cu", "Cu", "Cu", "Cu", "Cu", "Cu", "Cu", "Cu", "Cu", "Cu", "Cu", "Cu", "Cu", "Cu", "Cu", "Cu", "Cu", "Cu", "Cu", "Cu", "Cu", "Cu", "Cu", "Cu", "Cu", "Cu", "Cu", "Cu", "Cu", "Cu", "Cu", "Cu", "Cu", "Cu", "Cu", "Cu", "Cu", "Cu", "Cu", "Cu", "Cu", "Cu", "Cu", "Cu", "Cu", "Cu", "Cu", "Cu", "Cu", "Cu", "Cu", "Cu", "Cu", "Cu", "Cu", "Cu", "Cu", "Cu", "Cu", "Cu", "Cu", "Cu", "Cu", "Cu", "Cu", "Cu", "Cu", "Cu", "Cu", "Cu", "Cu", "Cu", "Cu", "Cu", "Cu", "Cu", "Cu", "Cu", "Cu", "Cu", "Cu", "Cu", "Cu"], "cell": [[7.587539, 0.0, 0.0], [0.0, 7.587539, 0.0], [0.0, 2.402721, 19.598203]], "positions": [[5.68812, 9.375625, 15.15162], [6.95271, 3.921961, 15.783178], [5.68812, 6.052104, 16.300645], [6.95271, 8.132839, 16.919518], [5.68812, 2.650113, 17.546011], [6.95271, 4.77967, 18.116128], [5.68812, 6.873918, 18.711357], [6.95271, 8.972831, 19.317715], [0.629761, 1.107482, 0.306869], [1.894351, 3.206395, 0.913228], [0.629761, 5.300643, 1.508456], [1.894351, 7.430201, 2.078573], [0.629761, 1.947474, 2.705067], [1.894351, 4.02821, 3.323939], [0.629761, 6.158352, 3.841406], [1.894351, 0.704688, 4.472964], [6.95271, 7.332763, 14.467547], [6.95271, 3.095107, 13.490438], [5.68812, 5.159107, 13.942937], [0.629761, 6.926762, 12.363475], [6.95271, 8.973816, 11.868933], [0.629761, 3.618457, 11.425226], [6.95271, 5.651525, 10.679329], [0.629761, 7.741264, 10.023437], [6.95271, 2.33905, 9.601147], [0.629761, 4.428788, 8.945255], [6.95271, 6.461857, 8.199358], [0.629761, 1.106497, 7.755652], [6.95271, 3.153552, 7.26111], [1.894351, 4.921206, 5.681647], [0.629761, 6.985206, 6.134146], [0.629761, 2.74755, 5.157038], [0.629761, 9.375625, 15.15162], [1.894351, 3.921961, 15.783178], [0.629761, 6.052104, 16.300645], [1.894351, 8.132839, 16.919518], [0.629761, 2.650113, 17.546011], [1.894351, 4.77967, 18.116128], [0.629761, 6.873918, 18.711357], [1.894351, 8.972831, 19.317715], [3.15894, 1.107482, 0.306869], [4.42353, 3.206395, 0.913228], [3.15894, 5.300643, 1.508456], [4.42353, 7.430201, 2.078573], [3.15894, 1.947474, 2.705067], [4.42353, 4.02821, 3.323939], [3.15894, 6.158352, 3.841406], [4.42353, 0.704688, 4.472964], [1.894351, 7.332763, 14.467547], [1.894351, 3.095107, 13.490438], [0.629761, 5.159107, 13.942937], [3.15894, 6.926762, 12.363475], [1.894351, 8.973816, 11.868933], [3.15894, 3.618457, 11.425226], [1.894351, 5.651525, 10.679329], [3.15894, 7.741264, 10.023437], [1.894351, 2.33905, 9.601147], [3.15894, 4.428788, 8.945255], [1.894351, 6.461857, 8.199358], [3.15894, 1.106497, 7.755652], [1.894351, 3.153552, 7.26111], [4.42353, 4.921206, 5.681647], [3.15894, 6.985206, 6.134146], [3.15894, 2.74755, 5.157038], [3.15894, 9.375625, 15.15162], [4.42353, 3.921961, 15.783178], [3.15894, 6.052104, 16.300645], [4.42353, 8.132839, 16.919518], [3.15894, 2.650113, 17.546011], [4.42353, 4.77967, 18.116128], [3.15894, 6.873918, 18.711357], [4.42353, 8.972831, 19.317715], [5.68812, 1.107482, 0.306869], [6.95271, 3.206395, 0.913228], [5.68812, 5.300643, 1.508456], [6.95271, 7.430201, 2.078573], [5.68812, 1.947474, 2.705067], [6.95271, 4.02821, 3.323939], [5.68812, 6.158352, 3.841406], [6.95271, 0.704688, 4.472964], [4.42353, 7.332763, 14.467547], [4.42353, 3.095107, 13.490438], [3.15894, 5.159107, 13.942937], [5.68812, 6.926762, 12.363475], [4.42353, 8.973816, 11.868933], [5.68812, 3.618457, 11.425226], [4.42353, 5.651525, 10.679329], [5.68812, 7.741264, 10.023437], [4.42353, 2.33905, 9.601147], [5.68812, 4.428788, 8.945255], [4.42353, 6.461857, 8.199358], [5.68812, 1.106497, 7.755652], [4.42353, 3.153552, 7.26111], [6.95271, 4.921206, 5.681647], [5.68812, 6.985206, 6.134146], [5.68812, 2.74755, 5.157038]]}}, {"cell": "Σ9(221) tilt boundary with one C", "site": "interstitial, with like sites only 2.52 Å apart, 8 neighbours at 2.00–2.20 Å and the next at 3.12", "energy_from_the_grain_eV": -0.767, "k_mesh": [4, 4, 2], "energy_eV": -636842.1336976762, "stress_GPa": [[0.4951, -0.0, -0.0], [-0.0, -0.4413, 0.056], [-0.0, 0.056, -0.955]], "total_site_moment_bohr_magnetons": 0.0, "start_made_by": "relaxation in the learned potential PET-OMat", "start_angstrom": {"symbols": ["Cu", "Cu", "Cu", "Cu", "Cu", "Cu", "Cu", "Cu", "Cu", "Cu", "Cu", "Cu", "Cu", "Cu", "Cu", "Cu", "Cu", "Cu", "Cu", "Cu", "Cu", "Cu", "Cu", "Cu", "Cu", "Cu", "Cu", "Cu", "Cu", "Cu", "Cu", "Cu", "Cu", "Cu", "Cu", "Cu", "Cu", "Cu", "Cu", "Cu", "Cu", "Cu", "Cu", "Cu", "Cu", "Cu", "Cu", "Cu", "Cu", "Cu", "Cu", "Cu", "Cu", "Cu", "Cu", "Cu", "Cu", "Cu", "Cu", "Cu", "Cu", "Cu", "Cu", "Cu", "Cu", "Cu", "Cu", "Cu", "Cu", "Cu", "Cu", "Cu", "Cu", "Cu", "Cu", "Cu", "Cu", "Cu", "Cu", "Cu", "Cu", "Cu", "Cu", "Cu", "Cu", "Cu", "Cu", "Cu", "Cu", "Cu", "Cu", "Cu", "Cu", "Cu", "Cu", "Cu", "C"], "cell": [[7.587539, 0.0, 0.0], [0.0, 7.587539, 0.0], [0.0, 2.402721, 19.598203]], "positions": [[5.698546, 9.353263, 15.168191], [6.961903, 3.910724, 15.776824], [5.697052, 6.025495, 16.308777], [6.961903, 8.112215, 16.937303], [5.697712, 2.638236, 17.544733], [6.961903, 4.765443, 18.117381], [5.697111, 6.85641, 18.718122], [6.961903, 8.960735, 19.317446], [0.638224, 1.099562, 0.301094], [1.903452, 3.193079, 0.9106], [0.637778, 5.287313, 1.508003], [1.900552, 7.428045, 2.064401], [0.639811, 1.943517, 2.702295], [1.90062, 4.009245, 3.323268], [0.636988, 6.158225, 3.823923], [1.904262, 0.70223, 4.459696], [6.961903, 7.301992, 14.516058], [6.961903, 3.060977, 13.504101], [5.696716, 5.143785, 13.911377], [0.635853, 7.001383, 12.41597], [6.961903, 8.994858, 11.822896], [0.638914, 3.619972, 11.454704], [6.961903, 5.695602, 10.778263], [0.651163, 7.733485, 9.999841], [6.961903, 2.335313, 9.588732], [0.60919, 4.456347, 9.06485], [6.961903, 6.494753, 8.210322], [0.66383, 1.160942, 7.725279], [6.961903, 3.22144, 7.300104], [1.888968, 4.944285, 5.626205], [0.611759, 7.022379, 6.118697], [0.640405, 2.729257, 5.201262], [0.637721, 9.353263, 15.168191], [1.903124, 3.910437, 15.779167], [0.639215, 6.025495, 16.308777], [1.902971, 8.113049, 16.934468], [0.638555, 2.638236, 17.544733], [1.903873, 4.763878, 18.116113], [0.639155, 6.85641, 18.718122], [1.902266, 8.960239, 19.316296], [3.168133, 1.09741, 0.301815], [4.432815, 3.193079, 0.9106], [3.168133, 5.286027, 1.499256], [4.435715, 7.428045, 2.064401], [3.168133, 1.943222, 2.700859], [4.435647, 4.009245, 3.323268], [3.168133, 6.163004, 3.8001], [4.432005, 0.70223, 4.459696], [1.903515, 7.303075, 14.511809], [1.904415, 3.064165, 13.508264], [0.63955, 5.143785, 13.911377], [3.168133, 6.99678, 12.413422], [1.905224, 8.994668, 11.838624], [3.168133, 3.625387, 11.453839], [1.89687, 5.684415, 10.789568], [3.168133, 7.735067, 9.998299], [1.903134, 2.338879, 9.597297], [3.168133, 4.46174, 9.091533], [1.884928, 6.428308, 8.171584], [3.168133, 1.168808, 7.710946], [1.897666, 3.287919, 7.313719], [4.447299, 4.944285, 5.626205], [3.168133, 6.997738, 6.115943], [3.168133, 2.699361, 5.187366], [3.168133, 9.353198, 15.168307], [4.433143, 3.910437, 15.779167], [3.168133, 6.026619, 16.30979], [4.433296, 8.113049, 16.934468], [3.168133, 2.637491, 17.545378], [4.432394, 4.763878, 18.116113], [3.168133, 6.856882, 18.715383], [4.434001, 8.960239, 19.316296], [5.698042, 1.099562, 0.301094], [6.961903, 3.195873, 0.917991], [5.698489, 5.287313, 1.508003], [6.961903, 7.424593, 2.065315], [5.696456, 1.943517, 2.702295], [6.961903, 4.010704, 3.337953], [5.699279, 6.158225, 3.823923], [6.961903, 0.712328, 4.441411], [4.432751, 7.303075, 14.511809], [4.431852, 3.064165, 13.508264], [3.168133, 5.145605, 13.918277], [5.700414, 7.001383, 12.41597], [4.431043, 8.994668, 11.838624], [5.697353, 3.619972, 11.454704], [4.439397, 5.684415, 10.789568], [5.685103, 7.733485, 9.999841], [4.433133, 2.338879, 9.597297], [5.727077, 4.456347, 9.06485], [4.451339, 6.428308, 8.171584], [5.672437, 1.160942, 7.725279], [4.438601, 3.287919, 7.313719], [6.961903, 4.928501, 5.653946], [5.724508, 7.022379, 6.118697], [5.695862, 2.729257, 5.201262], [3.168133, 5.094083, 7.197496]]}, "relaxed_by_dft_angstrom": {"symbols": ["Cu", "Cu", "Cu", "Cu", "Cu", "Cu", "Cu", "Cu", "Cu", "Cu", "Cu", "Cu", "Cu", "Cu", "Cu", "Cu", "Cu", "Cu", "Cu", "Cu", "Cu", "Cu", "Cu", "Cu", "Cu", "Cu", "Cu", "Cu", "Cu", "Cu", "Cu", "Cu", "Cu", "Cu", "Cu", "Cu", "Cu", "Cu", "Cu", "Cu", "Cu", "Cu", "Cu", "Cu", "Cu", "Cu", "Cu", "Cu", "Cu", "Cu", "Cu", "Cu", "Cu", "Cu", "Cu", "Cu", "Cu", "Cu", "Cu", "Cu", "Cu", "Cu", "Cu", "Cu", "Cu", "Cu", "Cu", "Cu", "Cu", "Cu", "Cu", "Cu", "Cu", "Cu", "Cu", "Cu", "Cu", "Cu", "Cu", "Cu", "Cu", "Cu", "Cu", "Cu", "Cu", "Cu", "Cu", "Cu", "Cu", "Cu", "Cu", "Cu", "Cu", "Cu", "Cu", "Cu", "C"], "cell": [[7.587539, 0.0, 0.0], [0.0, 7.587539, 0.0], [0.0, 2.402721, 19.598203]], "positions": [[5.700327, 9.358239, 15.167919], [6.961903, 3.913613, 15.77607], [5.698063, 6.026651, 16.312204], [6.961903, 8.115422, 16.938337], [5.697427, 2.638186, 17.542602], [6.961903, 4.763968, 18.12092], [5.698184, 6.854923, 18.716551], [6.961903, 8.960283, 19.317471], [0.638717, 1.096097, 0.301415], [1.903538, 3.189257, 0.911995], [0.637561, 5.28295, 1.50429], [1.900651, 7.42602, 2.06603], [0.639484, 1.937936, 2.704069], [1.901275, 4.009, 3.318923], [0.637706, 6.157711, 3.823882], [1.9033, 0.69462, 4.463029], [6.961903, 7.300477, 14.52092], [6.961903, 3.071339, 13.500126], [5.695736, 5.151065, 13.924598], [0.633596, 6.999107, 12.410093], [6.961903, 9.002653, 11.818968], [0.63898, 3.628006, 11.444683], [6.961903, 5.703787, 10.755329], [0.653265, 7.749317, 10.006303], [6.961903, 2.341432, 9.584931], [0.60686, 4.45675, 9.05078], [6.961903, 6.509523, 8.226184], [0.667584, 1.154634, 7.731496], [6.961903, 3.206527, 7.291702], [1.890285, 4.93675, 5.614497], [0.612601, 7.008858, 6.126993], [0.641033, 2.731179, 5.186982], [0.63594, 9.358239, 15.167919], [1.902232, 3.910755, 15.779947], [0.638204, 6.026651, 16.312204], [1.902801, 8.115249, 16.931803], [0.63884, 2.638186, 17.542602], [1.903447, 4.76465, 18.116949], [0.638083, 6.854923, 18.716551], [1.901074, 8.959003, 19.31638], [3.168133, 1.093609, 0.300308], [4.432729, 3.189257, 0.911995], [3.168133, 5.284592, 1.4977], [4.435616, 7.42602, 2.06603], [3.168133, 1.937, 2.701659], [4.434991, 4.009, 3.318923], [3.168133, 6.166404, 3.800781], [4.432967, 0.69462, 4.463029], [1.902937, 7.304129, 14.513202], [1.902411, 3.072071, 13.507239], [0.640531, 5.151065, 13.924598], [3.168133, 6.987966, 12.411238], [1.90768, 8.998061, 11.843233], [3.168133, 3.633977, 11.454994], [1.895121, 5.690688, 10.773154], [3.168133, 7.742472, 10.010244], [1.901889, 2.345006, 9.601005], [3.168133, 4.451867, 9.098705], [1.891286, 6.437117, 8.192113], [3.168133, 1.166965, 7.729625], [1.898538, 3.27706, 7.309285], [4.445981, 4.93675, 5.614497], [3.168133, 6.994936, 6.124845], [3.168133, 2.699923, 5.172647], [3.168133, 9.359252, 15.169977], [4.434035, 3.910755, 15.779947], [3.168133, 6.028128, 16.311076], [4.433466, 8.115249, 16.931803], [3.168133, 2.637672, 17.545049], [4.43282, 4.76465, 18.116949], [3.168133, 6.856863, 18.715053], [4.435193, 8.959003, 19.31638], [5.69755, 1.096097, 0.301415], [6.961903, 3.191241, 0.920937], [5.698705, 5.28295, 1.50429], [6.961903, 7.420668, 2.066522], [5.696782, 1.937936, 2.704069], [6.961903, 4.011674, 3.333342], [5.698561, 6.157711, 3.823882], [6.961903, 0.704989, 4.446784], [4.43333, 7.304129, 14.513202], [4.433856, 3.072071, 13.507239], [3.168133, 5.149374, 13.933574], [5.70267, 6.999107, 12.410093], [4.428587, 8.998061, 11.843233], [5.697287, 3.628006, 11.444683], [4.441146, 5.690688, 10.773154], [5.683002, 7.749317, 10.006303], [4.434378, 2.345006, 9.601005], [5.729407, 4.45675, 9.05078], [4.444981, 6.437117, 8.192113], [5.668682, 1.154634, 7.731496], [4.437729, 3.27706, 7.309285], [6.961903, 4.920519, 5.647418], [5.723666, 7.008858, 6.126993], [5.695234, 2.731179, 5.186982], [3.168133, 5.07424, 7.199723]]}}, {"cell": "Σ9(221) tilt boundary with one C", "site": "interstitial, with like sites only 2.52 Å apart, 8 neighbours at 1.98–2.26 Å and the next at 3.20", "energy_from_the_grain_eV": -0.745, "k_mesh": [4, 4, 2], "energy_eV": -636842.1082431998, "stress_GPa": [[0.5719, -0.0, -0.0], [-0.0, -0.4117, -0.0815], [-0.0, -0.0815, -1.0656]], "total_site_moment_bohr_magnetons": 0.0, "start_made_by": "relaxation in the learned potential PET-OMat", "start_angstrom": {"symbols": ["Cu", "Cu", "Cu", "Cu", "Cu", "Cu", "Cu", "Cu", "Cu", "Cu", "Cu", "Cu", "Cu", "Cu", "Cu", "Cu", "Cu", "Cu", "Cu", "Cu", "Cu", "Cu", "Cu", "Cu", "Cu", "Cu", "Cu", "Cu", "Cu", "Cu", "Cu", "Cu", "Cu", "Cu", "Cu", "Cu", "Cu", "Cu", "Cu", "Cu", "Cu", "Cu", "Cu", "Cu", "Cu", "Cu", "Cu", "Cu", "Cu", "Cu", "Cu", "Cu", "Cu", "Cu", "Cu", "Cu", "Cu", "Cu", "Cu", "Cu", "Cu", "Cu", "Cu", "Cu", "Cu", "Cu", "Cu", "Cu", "Cu", "Cu", "Cu", "Cu", "Cu", "Cu", "Cu", "Cu", "Cu", "Cu", "Cu", "Cu", "Cu", "Cu", "Cu", "Cu", "Cu", "Cu", "Cu", "Cu", "Cu", "Cu", "Cu", "Cu", "Cu", "Cu", "Cu", "Cu", "C"], "cell": [[7.587539, 0.0, 0.0], [0.0, 7.587539, 0.0], [0.0, 2.402721, 19.598203]], "positions": [[5.688725, 9.366588, 15.159961], [6.953184, 3.917428, 15.78663], [5.688235, 6.042546, 16.302573], [6.953184, 8.123102, 16.923906], [5.688049, 2.641378, 17.543904], [6.953184, 4.773351, 18.112376], [5.688559, 6.865211, 18.709189], [6.953184, 8.96042, 19.313422], [0.631372, 1.100697, 0.291449], [1.896924, 3.205098, 0.900826], [0.629426, 5.282491, 1.509554], [1.893882, 7.415944, 2.060285], [0.638285, 1.953762, 2.668038], [1.882885, 4.009969, 3.351435], [0.630556, 6.14542, 3.832491], [1.925704, 0.699947, 4.404699], [6.953184, 7.323329, 14.486306], [6.953184, 3.088709, 13.507395], [5.687924, 5.153803, 13.939075], [0.631263, 6.949849, 12.389301], [6.953184, 8.980785, 11.883584], [0.632688, 3.640367, 11.457281], [6.953184, 5.67496, 10.716578], [0.632568, 7.743929, 10.03093], [6.953184, 2.362057, 9.651061], [0.631066, 4.452135, 8.993545], [6.953184, 6.428144, 8.192399], [0.643109, 1.149362, 7.7895], [6.953184, 3.208516, 7.306047], [1.871375, 4.959125, 5.68957], [0.634369, 7.075758, 6.112191], [0.645675, 2.698813, 5.211436], [0.630104, 9.366588, 15.159961], [1.895802, 3.917437, 15.78454], [0.630593, 6.042546, 16.302573], [1.894219, 8.123926, 16.925493], [0.63078, 2.641378, 17.543904], [1.896077, 4.77326, 18.111644], [0.63027, 6.865211, 18.709189], [1.894861, 8.959533, 19.318337], [3.159414, 1.099458, 0.298337], [4.421904, 3.205098, 0.900826], [3.159414, 5.27976, 1.521129], [4.424947, 7.415944, 2.060285], [3.159414, 1.9619, 2.676468], [4.435944, 4.009969, 3.351435], [3.159414, 6.143693, 3.838348], [4.393125, 0.699947, 4.404699], [1.895016, 7.323089, 14.486372], [1.895618, 3.084627, 13.506022], [0.630904, 5.153803, 13.939075], [3.159414, 6.958534, 12.384617], [1.894769, 8.985727, 11.867685], [3.159414, 3.633387, 11.452006], [1.894666, 5.675766, 10.717605], [3.159414, 7.745441, 10.018448], [1.895274, 2.354505, 9.621063], [3.159414, 4.462218, 9.007471], [1.891608, 6.466979, 8.185802], [3.159414, 1.130016, 7.766081], [1.923706, 3.225331, 7.300425], [4.447454, 4.959125, 5.68957], [3.159414, 7.013319, 6.124194], [3.159414, 2.768958, 5.170773], [3.159414, 9.365901, 15.161454], [4.423027, 3.917437, 15.78454], [3.159414, 6.04282, 16.300995], [4.42461, 8.123926, 16.925493], [3.159414, 2.641404, 17.546334], [4.422752, 4.77326, 18.111644], [3.159414, 6.867927, 18.708942], [4.423968, 8.959533, 19.318337], [5.687457, 1.100697, 0.291449], [6.953184, 3.203015, 0.903078], [5.689402, 5.282491, 1.509554], [6.953184, 7.419112, 2.055754], [5.680544, 1.953762, 2.668038], [6.953184, 4.009715, 3.34883], [5.688273, 6.14542, 3.832491], [6.953184, 0.695021, 4.369743], [4.423813, 7.323089, 14.486372], [4.42321, 3.084627, 13.506022], [3.159414, 5.155975, 13.931608], [5.687566, 6.949849, 12.389301], [4.42406, 8.985727, 11.867685], [5.68614, 3.640367, 11.457281], [4.424163, 5.675766, 10.717605], [5.686261, 7.743929, 10.03093], [4.423555, 2.354505, 9.621063], [5.687763, 4.452135, 8.993545], [4.42722, 6.466979, 8.185802], [5.675719, 1.149362, 7.7895], [4.395123, 3.225331, 7.300425], [6.953184, 4.966849, 5.69947], [5.68446, 7.075758, 6.112191], [5.673154, 2.698813, 5.211436], [6.953184, 1.387861, 6.224934]]}, "relaxed_by_dft_angstrom": {"symbols": ["Cu", "Cu", "Cu", "Cu", "Cu", "Cu", "Cu", "Cu", "Cu", "Cu", "Cu", "Cu", "Cu", "Cu", "Cu", "Cu", "Cu", "Cu", "Cu", "Cu", "Cu", "Cu", "Cu", "Cu", "Cu", "Cu", "Cu", "Cu", "Cu", "Cu", "Cu", "Cu", "Cu", "Cu", "Cu", "Cu", "Cu", "Cu", "Cu", "Cu", "Cu", "Cu", "Cu", "Cu", "Cu", "Cu", "Cu", "Cu", "Cu", "Cu", "Cu", "Cu", "Cu", "Cu", "Cu", "Cu", "Cu", "Cu", "Cu", "Cu", "Cu", "Cu", "Cu", "Cu", "Cu", "Cu", "Cu", "Cu", "Cu", "Cu", "Cu", "Cu", "Cu", "Cu", "Cu", "Cu", "Cu", "Cu", "Cu", "Cu", "Cu", "Cu", "Cu", "Cu", "Cu", "Cu", "Cu", "Cu", "Cu", "Cu", "Cu", "Cu", "Cu", "Cu", "Cu", "Cu", "C"], "cell": [[7.587539, 0.0, 0.0], [0.0, 7.587539, 0.0], [0.0, 2.402721, 19.598203]], "positions": [[5.690293, 9.371959, 15.159828], [6.953184, 3.916029, 15.783405], [5.687124, 6.042995, 16.304956], [6.953184, 8.123881, 16.92142], [5.687483, 2.641637, 17.541476], [6.953184, 4.772614, 18.109795], [5.687398, 6.864478, 18.707928], [6.953184, 8.959359, 19.308527], [0.631399, 1.098751, 0.288816], [1.897667, 3.203901, 0.903299], [0.627356, 5.280905, 1.507243], [1.893013, 7.417327, 2.064493], [0.638686, 1.953015, 2.666861], [1.881117, 4.016074, 3.348039], [0.630957, 6.148753, 3.83457], [1.927667, 0.699587, 4.409366], [6.953184, 7.322192, 14.487879], [6.953184, 3.097326, 13.499612], [5.687775, 5.158457, 13.952538], [0.631979, 6.94238, 12.386145], [6.953184, 8.98248, 11.882661], [0.634654, 3.64279, 11.447641], [6.953184, 5.674547, 10.703341], [0.632243, 7.750288, 10.039565], [6.953184, 2.367961, 9.653377], [0.63265, 4.448954, 8.981817], [6.953184, 6.435693, 8.211464], [0.642363, 1.145987, 7.805796], [6.953184, 3.199673, 7.300812], [1.867388, 4.95519, 5.68782], [0.633871, 7.073833, 6.119781], [0.640444, 2.702471, 5.198134], [0.628536, 9.371959, 15.159828], [1.896273, 3.917784, 15.785599], [0.631705, 6.042995, 16.304956], [1.892716, 8.128263, 16.924142], [0.631346, 2.641637, 17.541476], [1.896236, 4.773968, 18.114817], [0.63143, 6.864478, 18.707928], [1.895096, 8.959349, 19.321052], [3.159414, 1.097448, 0.300337], [4.421162, 3.203901, 0.903299], [3.159414, 5.279688, 1.521866], [4.425816, 7.417327, 2.064493], [3.159414, 1.960911, 2.68132], [4.437712, 4.016074, 3.348039], [3.159414, 6.145961, 3.842835], [4.391162, 0.699587, 4.409366], [1.895429, 7.323877, 14.490552], [1.895404, 3.090799, 13.503816], [0.631054, 5.158457, 13.952538], [3.159414, 6.953313, 12.384088], [1.894113, 8.98663, 11.869438], [3.159414, 3.631694, 11.443743], [1.8954, 5.677391, 10.703216], [3.159414, 7.753943, 10.030907], [1.894381, 2.357368, 9.622222], [3.159414, 4.459265, 8.993477], [1.891702, 6.476064, 8.202435], [3.159414, 1.120385, 7.77997], [1.923912, 3.208569, 7.291428], [4.45144, 4.95519, 5.68782], [3.159414, 7.00497, 6.131432], [3.159414, 2.780023, 5.157791], [3.159414, 9.370534, 15.162118], [4.422556, 3.917784, 15.785599], [3.159414, 6.044917, 16.305439], [4.426113, 8.128263, 16.924142], [3.159414, 2.641055, 17.546261], [4.422593, 4.773968, 18.114817], [3.159414, 6.869753, 18.707335], [4.423732, 8.959349, 19.321052], [5.68743, 1.098751, 0.288816], [6.953184, 3.200464, 0.900447], [5.691473, 5.280905, 1.507243], [6.953184, 7.417143, 2.050384], [5.680143, 1.953015, 2.666861], [6.953184, 4.009161, 3.345645], [5.687872, 6.148753, 3.83457], [6.953184, 0.684829, 4.355202], [4.4234, 7.323877, 14.490552], [4.423424, 3.090799, 13.503816], [3.159414, 5.160794, 13.945491], [5.686849, 6.94238, 12.386145], [4.424716, 8.98663, 11.869438], [5.684175, 3.64279, 11.447641], [4.423429, 5.677391, 10.703216], [5.686586, 7.750288, 10.039565], [4.424448, 2.357368, 9.622222], [5.686179, 4.448954, 8.981817], [4.427126, 6.476064, 8.202435], [5.676466, 1.145987, 7.805796], [4.394917, 3.208569, 7.291428], [6.953184, 4.96798, 5.69347], [5.684958, 7.073833, 6.119781], [5.678385, 2.702471, 5.198134], [6.953184, 1.35226, 6.221651]]}}, {"cell": "Σ9(221) tilt boundary with one C", "site": "interstitial, with like sites only 2.52 Å apart, 7 neighbours at 1.92–2.14 Å and the next at 3.13", "energy_from_the_grain_eV": -0.442, "k_mesh": [4, 4, 2], "energy_eV": -636841.8058208172, "stress_GPa": [[0.3741, -0.0, -0.0], [-0.0, -0.6084, 0.9083], [-0.0, 0.9083, -1.0503]], "total_site_moment_bohr_magnetons": 0.0, "start_made_by": "relaxation in the learned potential PET-OMat", "start_angstrom": {"symbols": ["Cu", "Cu", "Cu", "Cu", "Cu", "Cu", "Cu", "Cu", "Cu", "Cu", "Cu", "Cu", "Cu", "Cu", "Cu", "Cu", "Cu", "Cu", "Cu", "Cu", "Cu", "Cu", "Cu", "Cu", "Cu", "Cu", "Cu", "Cu", "Cu", "Cu", "Cu", "Cu", "Cu", "Cu", "Cu", "Cu", "Cu", "Cu", "Cu", "Cu", "Cu", "Cu", "Cu", "Cu", "Cu", "Cu", "Cu", "Cu", "Cu", "Cu", "Cu", "Cu", "Cu", "Cu", "Cu", "Cu", "Cu", "Cu", "Cu", "Cu", "Cu", "Cu", "Cu", "Cu", "Cu", "Cu", "Cu", "Cu", "Cu", "Cu", "Cu", "Cu", "Cu", "Cu", "Cu", "Cu", "Cu", "Cu", "Cu", "Cu", "Cu", "Cu", "Cu", "Cu", "Cu", "Cu", "Cu", "Cu", "Cu", "Cu", "Cu", "Cu", "Cu", "Cu", "Cu", "Cu", "C"], "cell": [[7.587539, 0.0, 0.0], [0.0, 7.587539, 0.0], [0.0, 2.402721, 19.598203]], "positions": [[5.691837, 9.377726, 15.147044], [6.956919, 3.921741, 15.810988], [5.692676, 6.090175, 16.301427], [6.956919, 8.169307, 16.908296], [5.692019, 2.684578, 17.5578], [6.956919, 4.829289, 18.12111], [5.693611, 6.940515, 18.7], [6.956919, 9.043916, 19.316831], [0.635136, 1.171434, 0.318468], [1.894649, 3.2965, 0.887266], [0.63077, 5.411075, 1.49006], [1.900284, 7.515735, 2.129673], [0.635523, 2.040368, 2.683523], [1.882944, 4.185984, 3.251793], [0.64013, 6.254584, 3.889087], [1.8952, 0.859834, 4.543951], [6.956919, 7.341781, 14.410079], [6.956919, 3.084993, 13.49533], [5.693477, 5.129868, 14.017536], [0.632014, 6.735519, 12.323395], [6.956919, 8.853135, 11.965237], [0.632835, 3.526331, 11.434256], [6.956919, 5.485535, 10.563781], [0.638595, 7.630924, 10.100484], [6.956919, 2.274908, 9.665194], [0.653128, 4.26401, 8.780981], [6.956919, 6.355244, 8.198516], [0.601636, 0.989385, 7.92446], [6.956919, 2.953363, 7.153259], [1.889822, 4.980676, 5.857997], [0.608227, 7.052173, 6.154726], [0.606301, 2.941024, 5.017401], [0.634463, 9.377726, 15.147044], [1.897116, 3.920625, 15.813131], [0.633623, 6.090175, 16.301427], [1.898578, 8.16951, 16.910079], [0.63428, 2.684578, 17.5578], [1.898317, 4.829155, 18.119902], [0.632689, 6.940515, 18.7], [1.897961, 9.043067, 19.322157], [3.16315, 1.169363, 0.317795], [4.431651, 3.2965, 0.887266], [3.16315, 5.414208, 1.494484], [4.426016, 7.515735, 2.129673], [3.16315, 2.054358, 2.656504], [4.443356, 4.185984, 3.251793], [3.16315, 6.21763, 3.905916], [4.431099, 0.859834, 4.543951], [1.897005, 7.341224, 14.414561], [1.898872, 3.092177, 13.495761], [0.632822, 5.129868, 14.017536], [3.16315, 6.727766, 12.341802], [1.89696, 8.851184, 11.98649], [3.16315, 3.521479, 11.430857], [1.899904, 5.485819, 10.578907], [3.16315, 7.625637, 10.133899], [1.893498, 2.258394, 9.672863], [3.16315, 4.264471, 8.779446], [1.892677, 6.352864, 8.203203], [3.16315, 0.95965, 7.984152], [1.897931, 2.861217, 7.10755], [4.436478, 4.980676, 5.857997], [3.16315, 7.062728, 6.162447], [3.16315, 3.032378, 4.951228], [3.16315, 9.378177, 15.147316], [4.429183, 3.920625, 15.813131], [3.16315, 6.09178, 16.305782], [4.427721, 8.16951, 16.910079], [3.16315, 2.684086, 17.55955], [4.427982, 4.829155, 18.119902], [3.16315, 6.941526, 18.702535], [4.428338, 9.043067, 19.322157], [5.691163, 1.171434, 0.318468], [6.956919, 3.291177, 0.896648], [5.695529, 5.411075, 1.49006], [6.956919, 7.511055, 2.104034], [5.690777, 2.040368, 2.683523], [6.956919, 4.179971, 3.266029], [5.686169, 6.254584, 3.889087], [6.956919, 0.813471, 4.481781], [4.429294, 7.341224, 14.414561], [4.427428, 3.092177, 13.495761], [3.16315, 5.12645, 14.031733], [5.694286, 6.735519, 12.323395], [4.429339, 8.851184, 11.98649], [5.693465, 3.526331, 11.434256], [4.426396, 5.485819, 10.578907], [5.687704, 7.630924, 10.100484], [4.432802, 2.258394, 9.672863], [5.673172, 4.26401, 8.780981], [4.433622, 6.352864, 8.203203], [5.724663, 0.989385, 7.92446], [4.428368, 2.861217, 7.10755], [6.956919, 4.969631, 5.793937], [5.718073, 7.052173, 6.154726], [5.719999, 2.941024, 5.017401], [3.16315, 1.484377, 6.090983]]}, "relaxed_by_dft_angstrom": {"symbols": ["Cu", "Cu", "Cu", "Cu", "Cu", "Cu", "Cu", "Cu", "Cu", "Cu", "Cu", "Cu", "Cu", "Cu", "Cu", "Cu", "Cu", "Cu", "Cu", "Cu", "Cu", "Cu", "Cu", "Cu", "Cu", "Cu", "Cu", "Cu", "Cu", "Cu", "Cu", "Cu", "Cu", "Cu", "Cu", "Cu", "Cu", "Cu", "Cu", "Cu", "Cu", "Cu", "Cu", "Cu", "Cu", "Cu", "Cu", "Cu", "Cu", "Cu", "Cu", "Cu", "Cu", "Cu", "Cu", "Cu", "Cu", "Cu", "Cu", "Cu", "Cu", "Cu", "Cu", "Cu", "Cu", "Cu", "Cu", "Cu", "Cu", "Cu", "Cu", "Cu", "Cu", "Cu", "Cu", "Cu", "Cu", "Cu", "Cu", "Cu", "Cu", "Cu", "Cu", "Cu", "Cu", "Cu", "Cu", "Cu", "Cu", "Cu", "Cu", "Cu", "Cu", "Cu", "Cu", "Cu", "C"], "cell": [[7.587539, 0.0, 0.0], [0.0, 7.587539, 0.0], [0.0, 2.402721, 19.598203]], "positions": [[5.692746, 9.386321, 15.151539], [6.956919, 3.927519, 15.807548], [5.691487, 6.092532, 16.299528], [6.956919, 8.173034, 16.910637], [5.693725, 2.685948, 17.555085], [6.956919, 4.831889, 18.120413], [5.692869, 6.940333, 18.698866], [6.956919, 9.042932, 19.318471], [0.635178, 1.168356, 0.314934], [1.89493, 3.294724, 0.889189], [0.630309, 5.407687, 1.488861], [1.900327, 7.513441, 2.128925], [0.636213, 2.039426, 2.683723], [1.883081, 4.180924, 3.25428], [0.640118, 6.252506, 3.886693], [1.898154, 0.846894, 4.531928], [6.956919, 7.347449, 14.419759], [6.956919, 3.087012, 13.49067], [5.694078, 5.13666, 14.01709], [0.630995, 6.748788, 12.328303], [6.956919, 8.859203, 11.945237], [0.631455, 3.517291, 11.420469], [6.956919, 5.490361, 10.574579], [0.640826, 7.626204, 10.095262], [6.956919, 2.263159, 9.655279], [0.65298, 4.262953, 8.804522], [6.956919, 6.351527, 8.205225], [0.602787, 0.985494, 7.91769], [6.956919, 2.961564, 7.164548], [1.889476, 4.98263, 5.83573], [0.604503, 7.045252, 6.155289], [0.605733, 2.932312, 5.022854], [0.633554, 9.386321, 15.151539], [1.895949, 3.924521, 15.809948], [0.634813, 6.092532, 16.299528], [1.898983, 8.175046, 16.910027], [0.632574, 2.685948, 17.555085], [1.897111, 4.830635, 18.119754], [0.63343, 6.940333, 18.698866], [1.898491, 9.042643, 19.321828], [3.16315, 1.167818, 0.315615], [4.431369, 3.294724, 0.889189], [3.16315, 5.410032, 1.493463], [4.425973, 7.513441, 2.128925], [3.16315, 2.052366, 2.65159], [4.443219, 4.180924, 3.25428], [3.16315, 6.212975, 3.903642], [4.428146, 0.846894, 4.531928], [1.89679, 7.347807, 14.423104], [1.897962, 3.098673, 13.491702], [0.632222, 5.13666, 14.01709], [3.16315, 6.74141, 12.349697], [1.896887, 8.858615, 11.976144], [3.16315, 3.507852, 11.420011], [1.901115, 5.487289, 10.596479], [3.16315, 7.620581, 10.132181], [1.892964, 2.247924, 9.667544], [3.16315, 4.261705, 8.814063], [1.890925, 6.342787, 8.209927], [3.16315, 0.955597, 7.983602], [1.899956, 2.88015, 7.122745], [4.436824, 4.98263, 5.83573], [3.16315, 7.057881, 6.16097], [3.16315, 3.028518, 4.949644], [3.16315, 9.389739, 15.149849], [4.43035, 3.924521, 15.809948], [3.16315, 6.093508, 16.307854], [4.427317, 8.175046, 16.910027], [3.16315, 2.688016, 17.557366], [4.429189, 4.830635, 18.119754], [3.16315, 6.940674, 18.700796], [4.427809, 9.042643, 19.321828], [5.691122, 1.168356, 0.314934], [6.956919, 3.28808, 0.897457], [5.695991, 5.407687, 1.488861], [6.956919, 7.511038, 2.103544], [5.690086, 2.039426, 2.683723], [6.956919, 4.177088, 3.26946], [5.686182, 6.252506, 3.886693], [6.956919, 0.808092, 4.478489], [4.429509, 7.347807, 14.423104], [4.428337, 3.098673, 13.491702], [3.16315, 5.134102, 14.036212], [5.695305, 6.748788, 12.328303], [4.429413, 8.858615, 11.976144], [5.694845, 3.517291, 11.420469], [4.425185, 5.487289, 10.596479], [5.685473, 7.626204, 10.095262], [4.433335, 2.247924, 9.667544], [5.67332, 4.262953, 8.804522], [4.435374, 6.342787, 8.209927], [5.723512, 0.985494, 7.91769], [4.426344, 2.88015, 7.122745], [6.956919, 4.964416, 5.775385], [5.721796, 7.045252, 6.155289], [5.720567, 2.932312, 5.022854], [3.16315, 1.489212, 6.096162]]}}, {"cell": "Σ9(221) tilt boundary with one C", "site": "in place of one Cu, 0.8 Å from site 1, with like sites only 2.53 Å apart, 5 neighbours at 1.96–2.03 Å and the next at 2.39", "energy_from_the_grain_eV": -0.129, "k_mesh": [4, 4, 2], "energy_eV": -630210.2547724643, "stress_GPa": [[1.4342, 0.0046, -0.0097], [0.0046, 0.3845, 0.4565], [-0.0097, 0.4565, 0.9663]], "total_site_moment_bohr_magnetons": 0.0, "start_made_by": "relaxation in the learned potential PET-OMat", "start_angstrom": {"symbols": ["Cu", "Cu", "Cu", "Cu", "Cu", "Cu", "Cu", "Cu", "Cu", "Cu", "Cu", "Cu", "Cu", "Cu", "Cu", "Cu", "Cu", "Cu", "Cu", "Cu", "Cu", "Cu", "Cu", "Cu", "Cu", "Cu", "Cu", "Cu", "Cu", "Cu", "Cu", "Cu", "Cu", "Cu", "Cu", "Cu", "Cu", "Cu", "Cu", "Cu", "Cu", "Cu", "Cu", "Cu", "Cu", "Cu", "Cu", "Cu", "Cu", "Cu", "Cu", "Cu", "Cu", "Cu", "Cu", "Cu", "Cu", "Cu", "Cu", "Cu", "Cu", "Cu", "C", "Cu", "Cu", "Cu", "Cu", "Cu", "Cu", "Cu", "Cu", "Cu", "Cu", "Cu", "Cu", "Cu", "Cu", "Cu", "Cu", "Cu", "Cu", "Cu", "Cu", "Cu", "Cu", "Cu", "Cu", "Cu", "Cu", "Cu", "Cu", "Cu", "Cu", "Cu", "Cu", "Cu"], "cell": [[7.587539, 0.0, 0.0], [0.0, 7.587539, 0.0], [0.0, 2.402721, 19.598203]], "positions": [[5.688462, 9.397101, 15.16077], [6.954189, 3.938845, 15.807397], [5.687892, 6.098485, 16.304434], [6.953836, 8.176141, 16.926111], [5.685113, 2.691926, 17.57205], [6.9538, 4.829403, 18.130758], [5.688649, 6.936266, 18.720483], [6.953579, 9.034335, 19.338205], [0.639378, 1.16926, 0.336529], [1.896972, 3.298535, 0.931927], [0.629346, 5.377935, 1.530873], [1.910562, 7.493743, 2.165362], [0.631535, 2.041013, 2.70628], [1.901471, 4.159951, 3.374082], [0.628645, 6.222111, 3.87835], [1.886203, 0.828317, 4.499288], [6.954489, 7.359772, 14.429457], [6.954045, 3.102524, 13.487861], [5.688507, 5.154549, 13.994086], [0.630275, 6.814076, 12.327188], [6.955275, 8.907692, 11.923052], [0.635615, 3.579574, 11.41455], [6.954118, 5.560594, 10.588649], [0.637274, 7.671113, 10.053487], [6.957246, 2.298319, 9.635058], [0.647018, 4.336215, 8.832445], [6.95335, 6.398262, 8.171063], [0.637073, 1.024417, 7.864653], [6.956075, 3.021253, 7.212272], [1.879821, 4.952385, 5.915555], [0.6197, 7.079302, 6.110462], [0.629073, 2.871669, 5.11803], [0.631789, 9.397406, 15.160925], [1.900096, 3.943363, 15.803248], [0.632315, 6.098685, 16.304315], [1.896716, 8.17501, 16.93133], [0.634907, 2.692034, 17.572456], [1.898056, 4.836897, 18.134016], [0.630723, 6.936526, 18.720679], [1.899207, 9.033326, 19.365211], [3.159672, 1.171942, 0.346839], [4.42105, 3.298232, 0.931152], [3.159768, 5.401465, 1.6079], [4.408967, 7.494007, 2.163776], [3.157049, 2.056568, 2.708076], [4.416982, 4.158192, 3.37393], [3.163093, 6.296148, 4.208593], [4.423534, 0.833281, 4.493456], [1.898759, 7.364428, 14.413452], [1.898628, 3.094728, 13.485014], [0.633069, 5.154509, 13.994203], [3.160421, 6.836994, 12.282547], [1.90076, 8.913645, 11.893488], [3.161704, 3.581252, 11.405279], [1.898722, 5.585512, 10.571474], [3.159419, 7.717312, 9.919272], [1.907207, 2.27816, 9.614849], [3.162941, 4.313796, 8.859642], [1.909835, 6.410443, 8.113731], [3.155071, 0.667835, 6.727876], [1.936477, 2.896436, 7.231146], [4.434699, 4.932886, 5.919257], [3.173713, 6.313745, 6.537083], [3.15687, 2.859949, 5.112156], [3.160148, 9.396834, 15.165311], [4.420697, 3.943389, 15.803256], [3.160028, 6.100474, 16.299786], [4.423282, 8.17489, 16.931183], [3.159901, 2.692095, 17.579565], [4.421712, 4.836692, 18.133756], [3.159527, 6.9441, 18.739592], [4.420304, 9.03327, 19.364384], [5.680312, 1.169055, 0.335783], [6.953495, 3.280058, 0.915307], [5.689683, 5.3771, 1.529769], [6.953853, 7.503548, 2.102589], [5.6852, 2.042223, 2.703706], [6.953412, 4.120497, 3.330789], [5.692852, 6.220568, 3.874601], [6.946377, 0.799936, 4.475432], [4.421792, 7.364024, 14.413885], [4.422115, 3.09526, 13.485111], [3.16071, 5.166985, 13.963819], [5.691453, 6.815324, 12.328475], [4.420679, 8.913553, 11.894362], [5.68766, 3.577561, 11.41398], [4.424209, 5.584534, 10.574907], [5.683767, 7.67214, 10.054925], [4.419905, 2.274161, 9.614568], [5.67598, 4.332729, 8.83274], [4.412054, 6.410754, 8.128492], [5.705083, 1.018921, 7.861434], [4.386777, 2.881489, 7.233452], [6.949461, 4.976624, 5.771021], [5.657329, 7.070504, 6.107342], [5.688654, 2.869966, 5.118341]]}, "relaxed_by_dft_angstrom": {"symbols": ["Cu", "Cu", "Cu", "Cu", "Cu", "Cu", "Cu", "Cu", "Cu", "Cu", "Cu", "Cu", "Cu", "Cu", "Cu", "Cu", "Cu", "Cu", "Cu", "Cu", "Cu", "Cu", "Cu", "Cu", "Cu", "Cu", "Cu", "Cu", "Cu", "Cu", "Cu", "Cu", "Cu", "Cu", "Cu", "Cu", "Cu", "Cu", "Cu", "Cu", "Cu", "Cu", "Cu", "Cu", "Cu", "Cu", "Cu", "Cu", "Cu", "Cu", "Cu", "Cu", "Cu", "Cu", "Cu", "Cu", "Cu", "Cu", "Cu", "Cu", "Cu", "Cu", "C", "Cu", "Cu", "Cu", "Cu", "Cu", "Cu", "Cu", "Cu", "Cu", "Cu", "Cu", "Cu", "Cu", "Cu", "Cu", "Cu", "Cu", "Cu", "Cu", "Cu", "Cu", "Cu", "Cu", "Cu", "Cu", "Cu", "Cu", "Cu", "Cu", "Cu", "Cu", "Cu", "Cu"], "cell": [[7.587539, 0.0, 0.0], [0.0, 7.587539, 0.0], [0.0, 2.402721, 19.598203]], "positions": [[5.689201, 9.403253, 15.161823], [6.95402, 3.942827, 15.802849], [5.68716, 6.099417, 16.308541], [6.953901, 8.180492, 16.927957], [5.684986, 2.69418, 17.567056], [6.953787, 4.829398, 18.132087], [5.689971, 6.935992, 18.718891], [6.953479, 9.036151, 19.335465], [0.640465, 1.164612, 0.33349], [1.895647, 3.295484, 0.93511], [0.626923, 5.373844, 1.525732], [1.909142, 7.490492, 2.167019], [0.632529, 2.035982, 2.705857], [1.900675, 4.15946, 3.374866], [0.625173, 6.22285, 3.873716], [1.887387, 0.823123, 4.498328], [6.954565, 7.35698, 14.446567], [6.954701, 3.108326, 13.483073], [5.686839, 5.16001, 14.000373], [0.628273, 6.821686, 12.332626], [6.954726, 8.912343, 11.91398], [0.636975, 3.572693, 11.401457], [6.954388, 5.56262, 10.591006], [0.636289, 7.673275, 10.053716], [6.956968, 2.297087, 9.631458], [0.648353, 4.334236, 8.841954], [6.953718, 6.40053, 8.179534], [0.63009, 1.026297, 7.861642], [6.955689, 3.027126, 7.212447], [1.883638, 4.951785, 5.897634], [0.617418, 7.075789, 6.111867], [0.63094, 2.867641, 5.115309], [0.631783, 9.403321, 15.162005], [1.899822, 3.945921, 15.803698], [0.633223, 6.099385, 16.308748], [1.897131, 8.179413, 16.933822], [0.635071, 2.694278, 17.567535], [1.898503, 4.838494, 18.137611], [0.629473, 6.936309, 18.719173], [1.898703, 9.033465, 19.365363], [3.15943, 1.16885, 0.347747], [4.422168, 3.294995, 0.934364], [3.159654, 5.397396, 1.603704], [4.410471, 7.490873, 2.164317], [3.156904, 2.053206, 2.709291], [4.418119, 4.15688, 3.373841], [3.162077, 6.290329, 4.166079], [4.422007, 0.827972, 4.491189], [1.898232, 7.365648, 14.425197], [1.899067, 3.10194, 13.481933], [0.634264, 5.160118, 14.000491], [3.160278, 6.841114, 12.291676], [1.900694, 8.916728, 11.887894], [3.161392, 3.576225, 11.392952], [1.898784, 5.587553, 10.575941], [3.159077, 7.714436, 9.938925], [1.906808, 2.271933, 9.610277], [3.162481, 4.308735, 8.867044], [1.906239, 6.411261, 8.128864], [3.156002, 0.675471, 6.726847], [1.932294, 2.897515, 7.230368], [4.433918, 4.930213, 5.896288], [3.178046, 6.309295, 6.554674], [3.156885, 2.854812, 5.110083], [3.160443, 9.404858, 15.169391], [4.420738, 3.945905, 15.803559], [3.16013, 6.102471, 16.30585], [4.423029, 8.179352, 16.933655], [3.159939, 2.694907, 17.579619], [4.421157, 4.838355, 18.137189], [3.159668, 6.943906, 18.742071], [4.420782, 9.03339, 19.36455], [5.679198, 1.164621, 0.332209], [6.953309, 3.274483, 0.916293], [5.691862, 5.373095, 1.524746], [6.953551, 7.501941, 2.099793], [5.684267, 2.036711, 2.702996], [6.953095, 4.115717, 3.32789], [5.694901, 6.22189, 3.870469], [6.946498, 0.794505, 4.473537], [4.422546, 7.365662, 14.425368], [4.422503, 3.102274, 13.482017], [3.160487, 5.172651, 13.976455], [5.693697, 6.82261, 12.334188], [4.419646, 8.916343, 11.889081], [5.685753, 3.57085, 11.40143], [4.424064, 5.586415, 10.580581], [5.684919, 7.67408, 10.05596], [4.419314, 2.268078, 9.610143], [5.674501, 4.330575, 8.843347], [4.417073, 6.41055, 8.145792], [5.710146, 1.021541, 7.859273], [4.390235, 2.884629, 7.232949], [6.950486, 4.975378, 5.752286], [5.656787, 7.067034, 6.109616], [5.687477, 2.864209, 5.115127]]}}, {"cell": "clean Σ5(100) twist boundary", "dft_version": "0.2.0", "k_mesh": [4, 4, 2], "energy_eV": -663116.5369925527, "stress_GPa": [[1.9178, -0.0, -0.0], [-0.0, 1.9178, -0.0], [-0.0, -0.0, 0.3681]], "total_site_moment_bohr_magnetons": 0.0, "start_made_by": "relaxation in the learned potential PET-OMat", "start_angstrom": {"symbols": ["Cu", "Cu", "Cu", "Cu", "Cu", "Cu", "Cu", "Cu", "Cu", "Cu", "Cu", "Cu", "Cu", "Cu", "Cu", "Cu", "Cu", "Cu", "Cu", "Cu", "Cu", "Cu", "Cu", "Cu", "Cu", "Cu", "Cu", "Cu", "Cu", "Cu", "Cu", "Cu", "Cu", "Cu", "Cu", "Cu", "Cu", "Cu", "Cu", "Cu", "Cu", "Cu", "Cu", "Cu", "Cu", "Cu", "Cu", "Cu", "Cu", "Cu", "Cu", "Cu", "Cu", "Cu", "Cu", "Cu", "Cu", "Cu", "Cu", "Cu", "Cu", "Cu", "Cu", "Cu", "Cu", "Cu", "Cu", "Cu", "Cu", "Cu", "Cu", "Cu", "Cu", "Cu", "Cu", "Cu", "Cu", "Cu", "Cu", "Cu", "Cu", "Cu", "Cu", "Cu", "Cu", "Cu", "Cu", "Cu", "Cu", "Cu", "Cu", "Cu", "Cu", "Cu", "Cu", "Cu", "Cu", "Cu", "Cu", "Cu"], "cell": [[7.587539, -2.52918, 0.0], [2.52918, 7.587539, 0.0], [0.0, 0.0, 18.470154]], "positions": [[7.261656, 2.404228, 14.941692], [2.287667, 2.34322, 14.941692], [2.275986, 4.945088, 14.718425], [9.851844, 5.017777, 14.941692], [7.407034, -0.10159, 14.941692], [8.618643, 3.662441, 16.676034], [3.520868, 3.698556, 16.676034], [6.051698, 1.131611, 16.676034], [1.011396, 1.151319, 16.74681], [8.616992, 1.171027, 16.676034], [9.851674, 4.936952, 0.010568], [7.326209, -0.10142, 0.010568], [7.342481, 2.404058, 0.010568], [2.287837, 2.424045, 0.010568], [2.275986, 4.945088, 0.010568], [1.011396, 1.151319, 1.74448], [8.616992, 1.171027, 1.815255], [8.618643, 3.662441, 1.815255], [3.520868, 3.698556, 1.815255], [6.051698, 1.131611, 1.815255], [2.287667, 2.34322, 3.549598], [2.275986, 4.945088, 3.772865], [4.793484, 2.488598, 3.549598], [7.407034, -0.10159, 3.549598], [7.261656, 2.404228, 3.549598], [8.144241, 2.110033, 12.784675], [2.581862, 3.225805, 12.784675], [9.557648, 4.135192, 12.784675], [6.524449, 0.192605, 12.784675], [1.011396, 1.151319, 13.007942], [2.275986, 4.945088, 10.979556], [4.32593, 3.430202, 11.050332], [6.320052, 1.936674, 11.050332], [8.348638, 0.365964, 11.050332], [7.81358, 3.930795, 11.050332], [6.58921, 0.144246, 9.245645], [1.011396, 1.151319, 9.245645], [8.07948, 2.158392, 9.245645], [2.533503, 3.161043, 9.245645], [9.606008, 4.199954, 9.245645], [8.348638, 0.365964, 7.440958], [2.755221, 1.401616, 7.440958], [2.275986, 4.945088, 7.511734], [4.32593, 3.430202, 7.440958], [6.320052, 1.936674, 7.440958], [2.581862, 3.225805, 5.706615], [9.557648, 4.135192, 5.706615], [6.524449, 0.192605, 5.706615], [1.011396, 1.151319, 5.483348], [8.144241, 2.110033, 5.706615], [2.203297, -0.124952, 14.941692], [7.346026, 4.872399, 14.941692], [4.805165, -0.113271, 14.718425], [4.793484, 2.488598, 14.941692], [4.877854, 4.956769, 14.941692], [3.560284, 1.133261, 16.676034], [6.050047, -1.359803, 16.676034], [3.522518, 6.18997, 16.676034], [6.069755, 3.680498, 16.74681], [6.087813, 6.229386, 16.676034], [4.793315, 2.407773, 0.010568], [4.797029, 4.956939, 0.010568], [2.284122, -0.125121, 0.010568], [7.346196, 4.953224, 0.010568], [4.805165, -0.113271, 0.010568], [6.069755, 3.680498, 1.74448], [6.087813, 6.229386, 1.815255], [3.560284, 1.133261, 1.815255], [6.050047, -1.359803, 1.815255], [3.522518, 6.18997, 1.815255], [7.346026, 4.872399, 3.549598], [4.805165, -0.113271, 3.772865], [9.851844, 5.017777, 3.549598], [4.877854, 4.956769, 3.549598], [2.203297, -0.124952, 3.549598], [3.085882, -0.419147, 12.784675], [7.640221, 5.754985, 12.784675], [4.499289, 1.606012, 12.784675], [3.995269, 5.250964, 12.784675], [6.069755, 3.680498, 13.007942], [4.805165, -0.113271, 10.979556], [6.85511, -1.628157, 11.050332], [3.790872, 6.995033, 11.050332], [5.819459, 5.424323, 11.050332], [2.755221, 1.401616, 11.050332], [4.060031, 5.202605, 9.245645], [6.069755, 3.680498, 9.245645], [3.021121, -0.370788, 9.245645], [7.591862, 5.690223, 9.245645], [4.547649, 1.670774, 9.245645], [5.819459, 5.424323, 7.440958], [7.81358, 3.930795, 7.440958], [4.805165, -0.113271, 7.511734], [6.85511, -1.628157, 7.440958], [3.790872, 6.995033, 7.440958], [7.640221, 5.754985, 5.706615], [4.499289, 1.606012, 5.706615], [3.995269, 5.250964, 5.706615], [6.069755, 3.680498, 5.483348], [3.085882, -0.419147, 5.706615]]}, "relaxed_by_dft_angstrom": {"symbols": ["Cu", "Cu", "Cu", "Cu", "Cu", "Cu", "Cu", "Cu", "Cu", "Cu", "Cu", "Cu", "Cu", "Cu", "Cu", "Cu", "Cu", "Cu", "Cu", "Cu", "Cu", "Cu", "Cu", "Cu", "Cu", "Cu", "Cu", "Cu", "Cu", "Cu", "Cu", "Cu", "Cu", "Cu", "Cu", "Cu", "Cu", "Cu", "Cu", "Cu", "Cu", "Cu", "Cu", "Cu", "Cu", "Cu", "Cu", "Cu", "Cu", "Cu", "Cu", "Cu", "Cu", "Cu", "Cu", "Cu", "Cu", "Cu", "Cu", "Cu", "Cu", "Cu", "Cu", "Cu", "Cu", "Cu", "Cu", "Cu", "Cu", "Cu", "Cu", "Cu", "Cu", "Cu", "Cu", "Cu", "Cu", "Cu", "Cu", "Cu", "Cu", "Cu", "Cu", "Cu", "Cu", "Cu", "Cu", "Cu", "Cu", "Cu", "Cu", "Cu", "Cu", "Cu", "Cu", "Cu", "Cu", "Cu", "Cu", "Cu"], "cell": [[7.587539, -2.52918, 0.0], [2.52918, 7.587539, 0.0], [0.0, 0.0, 18.470154]], "positions": [[7.261656, 2.404228, 14.941692], [2.287667, 2.34322, 14.941692], [2.275986, 4.945088, 14.718425], [9.851844, 5.017777, 14.941692], [7.407034, -0.10159, 14.941692], [8.618643, 3.662441, 16.676035], [3.520868, 3.698556, 16.676035], [6.051698, 1.131611, 16.676035], [1.011396, 1.151319, 16.74681], [8.616992, 1.171027, 16.676035], [9.851674, 4.936952, 0.010568], [7.326209, -0.10142, 0.010568], [7.342481, 2.404058, 0.010568], [2.287836, 2.424045, 0.010568], [2.275986, 4.945088, 0.010568], [1.011396, 1.151319, 1.744479], [8.616992, 1.171027, 1.815255], [8.618643, 3.662441, 1.815255], [3.520868, 3.698556, 1.815255], [6.051698, 1.131611, 1.815255], [2.287667, 2.34322, 3.549598], [2.275986, 4.945088, 3.772865], [4.793484, 2.488598, 3.549598], [7.407034, -0.10159, 3.549598], [7.261656, 2.404228, 3.549598], [8.144241, 2.110032, 12.784675], [2.581862, 3.225805, 12.784675], [9.557649, 4.135192, 12.784675], [6.524449, 0.192605, 12.784675], [1.011396, 1.151319, 13.007942], [2.275986, 4.945088, 10.979556], [4.32593, 3.430202, 11.050332], [6.320052, 1.936674, 11.050332], [8.348638, 0.365964, 11.050332], [7.81358, 3.930795, 11.050332], [6.58921, 0.144246, 9.245645], [1.011396, 1.151319, 9.245645], [8.07948, 2.158392, 9.245645], [2.533503, 3.161043, 9.245645], [9.606008, 4.199954, 9.245645], [8.348638, 0.365964, 7.440958], [2.755221, 1.401616, 7.440958], [2.275986, 4.945088, 7.511733], [4.32593, 3.430202, 7.440958], [6.320052, 1.936674, 7.440958], [2.581862, 3.225805, 5.706615], [9.557649, 4.135192, 5.706615], [6.524449, 0.192605, 5.706615], [1.011396, 1.151319, 5.483348], [8.144241, 2.110032, 5.706615], [2.203297, -0.124952, 14.941692], [7.346026, 4.872399, 14.941692], [4.805165, -0.113271, 14.718425], [4.793484, 2.488598, 14.941692], [4.877854, 4.956769, 14.941692], [3.560283, 1.133261, 16.676035], [6.050047, -1.359803, 16.676035], [3.522518, 6.18997, 16.676035], [6.069755, 3.680498, 16.74681], [6.087813, 6.229386, 16.676035], [4.793315, 2.407773, 0.010568], [4.797029, 4.956939, 0.010568], [2.284122, -0.125122, 0.010568], [7.346196, 4.953224, 0.010568], [4.805165, -0.113271, 0.010568], [6.069755, 3.680498, 1.744479], [6.087813, 6.229386, 1.815255], [3.560283, 1.133261, 1.815255], [6.050047, -1.359803, 1.815255], [3.522518, 6.18997, 1.815255], [7.346026, 4.872399, 3.549598], [4.805165, -0.113271, 3.772865], [9.851844, 5.017777, 3.549598], [4.877854, 4.956769, 3.549598], [2.203297, -0.124952, 3.549598], [3.085882, -0.419147, 12.784675], [7.640221, 5.754985, 12.784675], [4.499289, 1.606012, 12.784675], [3.995269, 5.250964, 12.784675], [6.069755, 3.680498, 13.007942], [4.805165, -0.113271, 10.979556], [6.85511, -1.628158, 11.050332], [3.790872, 6.995033, 11.050332], [5.819459, 5.424323, 11.050332], [2.755221, 1.401616, 11.050332], [4.060031, 5.202605, 9.245645], [6.069755, 3.680498, 9.245645], [3.02112, -0.370788, 9.245645], [7.591862, 5.690223, 9.245645], [4.547648, 1.670774, 9.245645], [5.819459, 5.424323, 7.440958], [7.81358, 3.930795, 7.440958], [4.805165, -0.113271, 7.511733], [6.85511, -1.628158, 7.440958], [3.790872, 6.995033, 7.440958], [7.640221, 5.754985, 5.706615], [4.499289, 1.606012, 5.706615], [3.995269, 5.250964, 5.706615], [6.069755, 3.680498, 5.483348], [3.085882, -0.419147, 5.706615]]}}, {"cell": "Σ5(100) twist boundary with one C", "site": "interstitial, with like sites only 2.42 Å apart, 8 neighbours at 2.00–2.23 Å and the next at 2.87", "energy_from_the_grain_eV": -0.96, "k_mesh": [4, 4, 2], "energy_eV": -663366.4708253718, "stress_GPa": [[1.5428, -0.0163, 0.1808], [-0.0163, 1.4993, 0.5423], [0.1808, 0.5423, -0.2453]], "total_site_moment_bohr_magnetons": 0.0, "start_made_by": "relaxation in the learned potential PET-OMat", "start_angstrom": {"symbols": ["Cu", "Cu", "Cu", "Cu", "Cu", "Cu", "Cu", "Cu", "Cu", "Cu", "Cu", "Cu", "Cu", "Cu", "Cu", "Cu", "Cu", "Cu", "Cu", "Cu", "Cu", "Cu", "Cu", "Cu", "Cu", "Cu", "Cu", "Cu", "Cu", "Cu", "Cu", "Cu", "Cu", "Cu", "Cu", "Cu", "Cu", "Cu", "Cu", "Cu", "Cu", "Cu", "Cu", "Cu", "Cu", "Cu", "Cu", "Cu", "Cu", "Cu", "Cu", "Cu", "Cu", "Cu", "Cu", "Cu", "Cu", "Cu", "Cu", "Cu", "Cu", "Cu", "Cu", "Cu", "Cu", "Cu", "Cu", "Cu", "Cu", "Cu", "Cu", "Cu", "Cu", "Cu", "Cu", "Cu", "Cu", "Cu", "Cu", "Cu", "Cu", "Cu", "Cu", "Cu", "Cu", "Cu", "Cu", "Cu", "Cu", "Cu", "Cu", "Cu", "Cu", "Cu", "Cu", "Cu", "Cu", "Cu", "Cu", "Cu", "C"], "cell": [[7.587539, -2.52918, 0.0], [2.52918, 7.587539, 0.0], [0.0, 0.0, 18.470154]], "positions": [[7.316697, 2.561, 14.965084], [2.321992, 2.466516, 14.979979], [2.310016, 5.005235, 14.739931], [9.878569, 5.12524, 14.919015], [7.463857, 0.05213, 14.907058], [8.667265, 3.795076, 16.687324], [3.574128, 3.833759, 16.668321], [6.095025, 1.262287, 16.656031], [1.03845, 1.286303, 16.743054], [8.653188, 1.303355, 16.690671], [9.895118, 5.084126, 0.002795], [7.368222, 0.047473, 0.007093], [7.372619, 2.550075, 0.011956], [2.334836, 2.567826, 0.004516], [2.323458, 5.08488, 0.002772], [1.043531, 1.317072, 1.736501], [8.658372, 1.328792, 1.803635], [8.662107, 3.813669, 1.78919], [3.583889, 3.851698, 1.804954], [6.1049, 1.276627, 1.828634], [2.334844, 2.531612, 3.50162], [2.323527, 5.044622, 3.740535], [4.824583, 2.618132, 3.590668], [7.475982, 0.087643, 3.602556], [7.324318, 2.584247, 3.534936], [8.101599, 1.965356, 12.835268], [2.539476, 3.118967, 12.762347], [9.518683, 4.04558, 12.823311], [6.478549, 0.046556, 12.777242], [1.006664, 1.095177, 13.002395], [2.22077, 4.833262, 10.999272], [4.291007, 3.303662, 11.053318], [6.28044, 1.81853, 11.086295], [8.302329, 0.250778, 11.051654], [7.780472, 3.802954, 11.07081], [6.529842, 0.021743, 9.260216], [0.96963, 1.023396, 9.269399], [8.027885, 2.026463, 9.265079], [2.488965, 3.030213, 9.267655], [9.55659, 4.068542, 9.269377], [8.291214, 0.227318, 7.468537], [2.717884, 1.253683, 7.467218], [2.206373, 4.805599, 7.535671], [4.290669, 3.275214, 7.478346], [6.279735, 1.801133, 7.443538], [2.5107, 3.059179, 5.770552], [9.511279, 4.028288, 5.708071], [6.470698, 0.023386, 5.737236], [0.99384, 1.055562, 5.531637], [8.089992, 1.929671, 5.669616], [2.25839, 0.032662, 14.967759], [7.381033, 4.995695, 14.979397], [4.839221, -0.0543, 14.739698], [4.818978, 2.598141, 14.916935], [4.933055, 5.112807, 14.906916], [3.6124, 1.267841, 16.689007], [6.104397, -1.225272, 16.671516], [3.566625, 6.32297, 16.663579], [6.097359, 3.812553, 16.739107], [6.128332, 6.360936, 16.688796], [4.846377, 2.547922, 0.00446], [4.843243, 5.095654, -0.000161], [2.32972, 0.025339, 0.004103], [7.388452, 5.089079, 0.007138], [4.864993, 0.025528, 0.007658], [6.084408, 3.829492, 1.766821], [6.140674, 6.369344, 1.785841], [3.629198, 1.290802, 1.793826], [6.11801, -1.213768, 1.825751], [3.576232, 6.346841, 1.767537], [7.37703, 5.017824, 3.514773], [4.876097, -0.038425, 3.749943], [9.883022, 5.143516, 3.5641], [4.916011, 5.166969, 3.607261], [2.317719, 0.106036, 3.479806], [3.040551, -0.564704, 12.83541], [7.59838, 5.647738, 12.762929], [4.458089, 1.515475, 12.825391], [3.948906, 5.104211, 12.774567], [6.065748, 3.625282, 13.002628], [4.752147, -0.223083, 11.003219], [6.818558, -1.751045, 11.055002], [3.750489, 6.874563, 11.078746], [5.777075, 5.307166, 11.05353], [2.720838, 1.273891, 11.074005], [4.010364, 5.067272, 9.268069], [6.03847, 3.545957, 9.264514], [2.978994, -0.497095, 9.272332], [7.548286, 5.56858, 9.265034], [4.51014, 1.539211, 9.267712], [5.781904, 5.293035, 7.486331], [7.784461, 3.785583, 7.446421], [4.731623, -0.228863, 7.505351], [6.803275, -1.762825, 7.482982], [3.743852, 6.849702, 7.504635], [7.581901, 5.632436, 5.757399], [4.450579, 1.496119, 5.681504], [3.952345, 5.009914, 5.792366], [6.085725, 3.590457, 5.522229], [2.994419, -0.597807, 5.664911], [3.662523, 6.597445, 4.636086]]}, "relaxed_by_dft_angstrom": {"symbols": ["Cu", "Cu", "Cu", "Cu", "Cu", "Cu", "Cu", "Cu", "Cu", "Cu", "Cu", "Cu", "Cu", "Cu", "Cu", "Cu", "Cu", "Cu", "Cu", "Cu", "Cu", "Cu", "Cu", "Cu", "Cu", "Cu", "Cu", "Cu", "Cu", "Cu", "Cu", "Cu", "Cu", "Cu", "Cu", "Cu", "Cu", "Cu", "Cu", "Cu", "Cu", "Cu", "Cu", "Cu", "Cu", "Cu", "Cu", "Cu", "Cu", "Cu", "Cu", "Cu", "Cu", "Cu", "Cu", "Cu", "Cu", "Cu", "Cu", "Cu", "Cu", "Cu", "Cu", "Cu", "Cu", "Cu", "Cu", "Cu", "Cu", "Cu", "Cu", "Cu", "Cu", "Cu", "Cu", "Cu", "Cu", "Cu", "Cu", "Cu", "Cu", "Cu", "Cu", "Cu", "Cu", "Cu", "Cu", "Cu", "Cu", "Cu", "Cu", "Cu", "Cu", "Cu", "Cu", "Cu", "Cu", "Cu", "Cu", "Cu", "C"], "cell": [[7.587539, -2.52918, 0.0], [2.52918, 7.587539, 0.0], [0.0, 0.0, 18.470154]], "positions": [[7.317942, 2.562008, 14.964576], [2.320973, 2.469079, 14.980077], [2.313243, 5.011963, 14.741564], [9.880104, 5.122101, 14.921588], [7.463646, 0.051703, 14.90675], [8.664191, 3.795617, 16.690079], [3.576601, 3.834655, 16.668661], [6.095553, 1.265364, 16.653907], [1.039525, 1.289199, 16.746091], [8.65576, 1.305291, 16.690197], [9.896419, 5.086317, 0.003575], [7.368599, 0.053945, 0.005142], [7.371341, 2.551757, 0.009862], [2.337425, 2.571904, 0.004001], [2.326338, 5.090002, 0.002355], [1.043614, 1.323656, 1.733948], [8.659331, 1.334772, 1.798308], [8.664197, 3.816413, 1.788985], [3.586763, 3.858159, 1.805727], [6.105535, 1.281211, 1.831151], [2.336876, 2.545612, 3.499374], [2.321561, 5.053406, 3.732923], [4.826724, 2.617443, 3.588295], [7.481566, 0.09835, 3.605396], [7.329144, 2.594144, 3.534761], [8.101686, 1.965824, 12.835576], [2.537123, 3.117528, 12.762249], [9.521794, 4.04717, 12.820738], [6.47894, 0.045003, 12.77775], [1.005208, 1.087859, 13.000761], [2.219892, 4.830301, 10.996234], [4.288404, 3.305488, 11.052276], [6.279015, 1.815752, 11.088419], [8.303225, 0.247686, 11.052129], [7.782992, 3.800566, 11.071441], [6.52781, 0.021164, 9.262309], [0.968861, 1.01757, 9.269816], [8.024304, 2.021059, 9.26703], [2.488589, 3.025396, 9.268171], [9.556316, 4.066009, 9.268597], [8.288393, 0.221959, 7.473864], [2.716306, 1.24679, 7.466445], [2.20249, 4.800281, 7.538224], [4.287748, 3.272077, 7.48414], [6.277493, 1.797085, 7.441021], [2.503925, 3.04676, 5.772798], [9.499735, 4.019985, 5.709248], [6.46862, 0.012573, 5.73741], [0.986997, 1.049714, 5.539249], [8.088034, 1.917755, 5.666776], [2.261602, 0.034825, 14.969364], [7.382015, 4.997987, 14.979999], [4.840102, -0.05046, 14.741875], [4.81969, 2.596846, 14.918379], [4.931718, 5.115019, 14.906367], [3.609222, 1.267942, 16.69005], [6.107846, -1.224873, 16.670884], [3.566926, 6.327481, 16.661869], [6.097118, 3.816968, 16.739815], [6.12972, 6.360412, 16.691328], [4.845747, 2.54886, 0.001618], [4.840976, 5.099874, 0.001318], [2.329931, 0.025398, 0.00564], [7.391972, 5.092008, 0.007238], [4.867988, 0.027935, 0.00474], [6.086256, 3.832601, 1.760817], [6.142277, 6.373489, 1.785185], [3.628744, 1.295065, 1.788032], [6.12111, -1.208173, 1.821789], [3.578408, 6.354592, 1.776982], [7.378642, 5.025447, 3.513115], [4.883085, -0.03139, 3.745502], [9.878768, 5.157085, 3.562924], [4.921551, 5.167251, 3.604115], [2.325237, 0.121467, 3.482503], [3.038154, -0.565671, 12.835959], [7.597791, 5.645315, 12.762327], [4.459436, 1.516085, 12.823947], [3.950178, 5.100554, 12.772962], [6.064149, 3.621681, 13.000451], [4.749305, -0.22647, 11.002511], [6.815774, -1.749633, 11.052247], [3.748024, 6.870774, 11.080457], [5.7785, 5.306753, 11.050998], [2.722279, 1.27169, 11.073665], [4.010498, 5.067098, 9.266532], [6.039421, 3.542234, 9.267432], [2.974647, -0.49911, 9.270854], [7.549344, 5.564124, 9.264934], [4.509073, 1.538838, 9.270554], [5.7807, 5.288756, 7.486987], [7.783583, 3.779247, 7.450383], [4.731236, -0.23246, 7.511355], [6.803302, -1.766274, 7.483186], [3.740943, 6.842196, 7.49519], [7.578617, 5.625371, 5.759057], [4.452705, 1.495386, 5.683877], [3.949101, 4.993059, 5.789669], [6.087094, 3.580636, 5.526669], [2.998682, -0.601357, 5.668057], [3.659336, 6.598507, 4.636086]]}}, {"cell": "Σ5(100) twist boundary with one C", "site": "interstitial, with like sites only 2.47 Å apart, 6 neighbours at 1.97–2.05 Å and the next at 2.47", "energy_from_the_grain_eV": -0.71, "k_mesh": [4, 4, 2], "energy_eV": -663366.2176978723, "stress_GPa": [[0.8189, 0.0152, 0.0783], [0.0152, 0.7705, 0.0723], [0.0783, 0.0723, -0.3586]], "total_site_moment_bohr_magnetons": 0.0, "start_made_by": "relaxation in the learned potential PET-OMat", "start_angstrom": {"symbols": ["Cu", "Cu", "Cu", "Cu", "Cu", "Cu", "Cu", "Cu", "Cu", "Cu", "Cu", "Cu", "Cu", "Cu", "Cu", "Cu", "Cu", "Cu", "Cu", "Cu", "Cu", "Cu", "Cu", "Cu", "Cu", "Cu", "Cu", "Cu", "Cu", "Cu", "Cu", "Cu", "Cu", "Cu", "Cu", "Cu", "Cu", "Cu", "Cu", "Cu", "Cu", "Cu", "Cu", "Cu", "Cu", "Cu", "Cu", "Cu", "Cu", "Cu", "Cu", "Cu", "Cu", "Cu", "Cu", "Cu", "Cu", "Cu", "Cu", "Cu", "Cu", "Cu", "Cu", "Cu", "Cu", "Cu", "Cu", "Cu", "Cu", "Cu", "Cu", "Cu", "Cu", "Cu", "Cu", "Cu", "Cu", "Cu", "Cu", "Cu", "Cu", "Cu", "Cu", "Cu", "Cu", "Cu", "Cu", "Cu", "Cu", "Cu", "Cu", "Cu", "Cu", "Cu", "Cu", "Cu", "Cu", "Cu", "Cu", "Cu", "C"], "cell": [[7.587539, -2.52918, 0.0], [2.52918, 7.587539, 0.0], [0.0, 0.0, 18.470154]], "positions": [[7.269503, 2.421363, 14.944035], [2.236692, 2.353825, 14.961453], [2.276414, 4.942519, 14.726516], [9.873612, 5.000285, 14.956375], [7.368422, -0.067337, 14.843784], [8.60905, 3.657107, 16.668056], [3.513943, 3.688959, 16.669647], [6.066475, 1.144833, 16.699918], [0.996408, 1.147742, 16.729029], [8.599696, 1.159395, 16.667558], [9.849594, 4.924915, 0.011805], [7.325456, -0.108025, 0.012742], [7.340162, 2.402536, 0.009078], [2.275259, 2.421088, 0.006395], [2.267976, 4.93803, 0.001954], [1.008022, 1.143384, 1.739489], [8.611322, 1.168224, 1.809944], [8.61435, 3.654137, 1.812772], [3.512684, 3.692142, 1.806062], [6.044324, 1.127308, 1.805606], [2.279835, 2.339213, 3.535423], [2.281692, 4.941854, 3.763507], [4.783264, 2.487152, 3.541095], [7.402628, -0.111702, 3.529649], [7.254612, 2.393409, 3.545827], [8.169926, 2.173854, 12.76708], [2.516126, 3.260669, 12.782994], [9.645426, 4.109614, 12.774136], [5.979084, 1.119864, 13.149239], [0.998982, 1.153359, 12.973681], [2.284428, 4.96171, 10.95485], [4.325339, 3.437262, 11.044388], [6.420376, 2.000035, 10.956102], [8.328366, 0.374662, 11.053934], [7.862136, 4.028063, 11.073442], [6.620966, 0.128266, 9.234794], [1.055135, 1.143909, 9.218121], [8.123715, 2.176026, 9.213448], [2.549028, 3.174902, 9.21032], [9.64269, 4.195942, 9.203782], [8.380785, 0.361525, 7.417379], [2.800903, 1.398068, 7.43204], [2.307973, 4.942646, 7.478602], [4.358131, 3.420046, 7.431194], [6.350278, 1.928975, 7.434129], [2.620005, 3.218679, 5.685844], [9.597477, 4.131688, 5.691742], [6.556492, 0.194728, 5.68991], [1.037049, 1.152781, 5.470592], [8.172311, 2.109091, 5.690551], [2.206814, -0.162292, 14.876636], [7.369702, 4.87726, 14.880926], [4.807146, -0.128627, 14.977474], [4.76466, 2.460461, 14.900952], [4.854639, 4.9153, 14.955053], [3.526079, 1.140217, 16.696204], [6.068126, -1.385748, 16.701833], [3.519977, 6.188375, 16.670942], [6.065747, 3.672095, 16.728533], [6.064098, 6.197402, 16.700585], [4.786089, 2.406648, 0.005729], [4.78667, 4.945266, 0.008673], [2.270812, -0.130348, 0.007502], [7.33944, 4.938417, 0.010779], [4.798313, -0.118817, -0.00398], [6.063905, 3.670901, 1.739422], [6.082024, 6.226927, 1.802924], [3.55546, 1.127528, 1.806206], [6.042139, -1.365086, 1.802019], [3.516216, 6.183157, 1.80917], [7.336637, 4.869133, 3.532201], [4.81004, -0.113431, 3.75711], [9.842109, 5.017007, 3.538375], [4.874906, 4.949631, 3.530211], [2.197674, -0.133607, 3.542243], [3.599335, -1.364656, 13.196988], [8.562423, 6.229296, 13.177633], [3.53328, 1.079632, 13.228441], [3.989908, 5.201965, 12.7692], [6.105562, 3.708677, 12.989555], [4.860979, -0.256074, 11.157154], [6.944325, -1.666348, 10.987472], [3.873402, 6.980159, 11.060638], [5.816585, 5.394265, 10.981428], [2.751748, 1.416607, 10.987832], [4.072469, 5.206107, 9.21641], [6.110418, 3.701665, 9.194622], [3.072165, -0.386857, 9.236895], [7.633971, 5.70374, 9.238102], [4.588549, 1.633325, 9.258081], [5.8533, 5.429519, 7.416618], [7.84455, 3.936962, 7.408084], [4.840296, -0.117585, 7.487502], [6.887915, -1.628142, 7.419655], [3.831495, 6.998508, 7.416314], [7.678656, 5.755086, 5.678376], [4.538342, 1.602774, 5.696676], [4.029375, 5.246192, 5.693565], [6.091107, 3.679338, 5.468886], [3.117769, -0.417766, 5.684468], [4.633786, 1.610561, 11.667374]]}, "relaxed_by_dft_angstrom": {"symbols": ["Cu", "Cu", "Cu", "Cu", "Cu", "Cu", "Cu", "Cu", "Cu", "Cu", "Cu", "Cu", "Cu", "Cu", "Cu", "Cu", "Cu", "Cu", "Cu", "Cu", "Cu", "Cu", "Cu", "Cu", "Cu", "Cu", "Cu", "Cu", "Cu", "Cu", "Cu", "Cu", "Cu", "Cu", "Cu", "Cu", "Cu", "Cu", "Cu", "Cu", "Cu", "Cu", "Cu", "Cu", "Cu", "Cu", "Cu", "Cu", "Cu", "Cu", "Cu", "Cu", "Cu", "Cu", "Cu", "Cu", "Cu", "Cu", "Cu", "Cu", "Cu", "Cu", "Cu", "Cu", "Cu", "Cu", "Cu", "Cu", "Cu", "Cu", "Cu", "Cu", "Cu", "Cu", "Cu", "Cu", "Cu", "Cu", "Cu", "Cu", "Cu", "Cu", "Cu", "Cu", "Cu", "Cu", "Cu", "Cu", "Cu", "Cu", "Cu", "Cu", "Cu", "Cu", "Cu", "Cu", "Cu", "Cu", "Cu", "Cu", "C"], "cell": [[7.587539, -2.52918, 0.0], [2.52918, 7.587539, 0.0], [0.0, 0.0, 18.470154]], "positions": [[7.26934, 2.420379, 14.94232], [2.232325, 2.355941, 14.958936], [2.277034, 4.940339, 14.72804], [9.872575, 4.998693, 14.955786], [7.361195, -0.075183, 14.863614], [8.610574, 3.654015, 16.67127], [3.51434, 3.688441, 16.672254], [6.066905, 1.146531, 16.703403], [0.994272, 1.146783, 16.736034], [8.601356, 1.159987, 16.672382], [9.847444, 4.923358, 0.01619], [7.325715, -0.106329, 0.012971], [7.341567, 2.401625, 0.010358], [2.275964, 2.42161, 0.007969], [2.269375, 4.936166, 0.007814], [1.008583, 1.143442, 1.736108], [8.611962, 1.165757, 1.810153], [8.61277, 3.652734, 1.813638], [3.516523, 3.692882, 1.808532], [6.043837, 1.127829, 1.803823], [2.282461, 2.341795, 3.535781], [2.280308, 4.942127, 3.761648], [4.786282, 2.485812, 3.540731], [7.402502, -0.114375, 3.527458], [7.25568, 2.391035, 3.545477], [8.177235, 2.170276, 12.766067], [2.523182, 3.256821, 12.773524], [9.646289, 4.111884, 12.768936], [5.986279, 1.115699, 13.167027], [0.996224, 1.159574, 12.978683], [2.280207, 4.963942, 10.945445], [4.324287, 3.442045, 11.025179], [6.421619, 2.001313, 10.957908], [8.340037, 0.377057, 11.040243], [7.859972, 4.027348, 11.068087], [6.623479, 0.129978, 9.231213], [1.05698, 1.141728, 9.212593], [8.118459, 2.180676, 9.209438], [2.547722, 3.169596, 9.205651], [9.640218, 4.204448, 9.203834], [8.379199, 0.366553, 7.415906], [2.800521, 1.391519, 7.427391], [2.306567, 4.945838, 7.479647], [4.35358, 3.42098, 7.431734], [6.348882, 1.930125, 7.4292], [2.613362, 3.218371, 5.688037], [9.60135, 4.133374, 5.689967], [6.559031, 0.19741, 5.684684], [1.040085, 1.154847, 5.469616], [8.170134, 2.114566, 5.689372], [2.207192, -0.162251, 14.891417], [7.364492, 4.875854, 14.891738], [4.806078, -0.132656, 14.985556], [4.766705, 2.453567, 14.914042], [4.852197, 4.912903, 14.953376], [3.521054, 1.140414, 16.696167], [6.068276, -1.389579, 16.70512], [3.517114, 6.186951, 16.677359], [6.065289, 3.670609, 16.732284], [6.061872, 6.1934, 16.702412], [4.782579, 2.406053, 0.0051], [4.786241, 4.945943, 0.009963], [2.27021, -0.132784, 0.006831], [7.341023, 4.936164, 0.010236], [4.798176, -0.118384, -0.008385], [6.063275, 3.66938, 1.73623], [6.084356, 6.226189, 1.798757], [3.554301, 1.127888, 1.80475], [6.042214, -1.364629, 1.800171], [3.517013, 6.183828, 1.810687], [7.336837, 4.867985, 3.528849], [4.809598, -0.11196, 3.756638], [9.842795, 5.015494, 3.536599], [4.876864, 4.952438, 3.529538], [2.200605, -0.130525, 3.538269], [3.599991, -1.37156, 13.205947], [8.558397, 6.226218, 13.185036], [3.52581, 1.069683, 13.245267], [3.987125, 5.204046, 12.764355], [6.100144, 3.707526, 12.987305], [4.861487, -0.247106, 11.147544], [6.945386, -1.660083, 10.993089], [3.869155, 6.981748, 11.052643], [5.819345, 5.399274, 10.984684], [2.75876, 1.414755, 10.98691], [4.072462, 5.207421, 9.214055], [6.110686, 3.70478, 9.190974], [3.072739, -0.388608, 9.232397], [7.63632, 5.706006, 9.234044], [4.589496, 1.633954, 9.243124], [5.854302, 5.431892, 7.412521], [7.84775, 3.940786, 7.40545], [4.843391, -0.119205, 7.480957], [6.888011, -1.624444, 7.412313], [3.829282, 6.993671, 7.413153], [7.678484, 5.755643, 5.671342], [4.536545, 1.604219, 5.694547], [4.02998, 5.239391, 5.691905], [6.091661, 3.681041, 5.469382], [3.114398, -0.420399, 5.679684], [4.642404, 1.623132, 11.711301]]}}, {"cell": "Σ5(100) twist boundary with one C", "site": "interstitial, 6 neighbours at 1.91–1.98 Å and the next at 3.24", "energy_from_the_grain_eV": -0.448, "k_mesh": [4, 4, 2], "energy_eV": -663365.9374983574, "stress_GPa": [[0.7555, 0.0, 0.0], [0.0, 0.7555, -0.0], [0.0, -0.0, -0.8357]], "total_site_moment_bohr_magnetons": 0.0, "start_made_by": "relaxation in the learned potential PET-OMat", "start_angstrom": {"symbols": ["Cu", "Cu", "Cu", "Cu", "Cu", "Cu", "Cu", "Cu", "Cu", "Cu", "Cu", "Cu", "Cu", "Cu", "Cu", "Cu", "Cu", "Cu", "Cu", "Cu", "Cu", "Cu", "Cu", "Cu", "Cu", "Cu", "Cu", "Cu", "Cu", "Cu", "Cu", "Cu", "Cu", "Cu", "Cu", "Cu", "Cu", "Cu", "Cu", "Cu", "Cu", "Cu", "Cu", "Cu", "Cu", "Cu", "Cu", "Cu", "Cu", "Cu", "Cu", "Cu", "Cu", "Cu", "Cu", "Cu", "Cu", "Cu", "Cu", "Cu", "Cu", "Cu", "Cu", "Cu", "Cu", "Cu", "Cu", "Cu", "Cu", "Cu", "Cu", "Cu", "Cu", "Cu", "Cu", "Cu", "Cu", "Cu", "Cu", "Cu", "Cu", "Cu", "Cu", "Cu", "Cu", "Cu", "Cu", "Cu", "Cu", "Cu", "Cu", "Cu", "Cu", "Cu", "Cu", "Cu", "Cu", "Cu", "Cu", "Cu", "C"], "cell": [[7.587539, -2.52918, 0.0], [2.52918, 7.587539, 0.0], [0.0, 0.0, 18.470154]], "positions": [[7.26284, 2.408064, 14.9374], [2.290984, 2.340683, 14.936313], [2.277514, 4.94794, 14.713888], [9.851583, 5.026018, 14.936313], [7.413951, -0.096949, 14.936313], [8.623952, 3.669042, 16.660866], [3.518615, 3.697658, 16.660866], [6.056975, 1.130682, 16.660866], [1.012924, 1.154171, 16.73594], [8.624066, 1.174355, 16.659371], [9.852877, 4.953697, -0.004926], [7.34163, -0.098243, -0.004926], [7.352634, 2.408182, -0.025938], [2.28969, 2.413004, -0.004926], [2.277514, 4.94794, -0.012837], [1.012924, 1.154171, 1.75849], [8.650843, 1.206334, 1.791343], [8.590531, 3.696961, 1.77107], [3.552036, 3.66974, 1.77107], [6.084894, 1.164103, 1.77107], [2.455622, 2.389313, 3.569019], [2.277514, 4.94794, 3.781034], [4.906704, 2.427194, 3.52672], [7.365321, 0.067689, 3.569019], [7.32744, 2.518771, 3.52672], [8.147564, 2.109752, 12.790137], [2.584092, 3.229061, 12.790052], [9.558475, 4.13764, 12.790052], [6.525573, 0.196159, 12.790052], [1.012924, 1.154171, 13.008361], [2.277514, 4.94794, 10.995311], [4.329134, 3.43433, 11.068318], [6.320303, 1.9412, 11.068318], [8.349276, 0.367901, 11.06128], [7.813433, 3.93237, 11.068318], [6.58394, 0.148639, 9.272115], [1.012924, 1.154171, 9.265647], [8.076522, 2.161305, 9.270877], [2.536572, 3.170694, 9.272115], [9.605995, 4.196007, 9.272115], [8.33645, 0.378408, 7.485113], [2.766341, 1.418184, 7.485113], [2.277514, 4.94794, 7.542684], [4.333063, 3.444265, 7.469538], [6.310369, 1.94513, 7.469538], [2.578467, 3.272114, 5.758267], [9.5641, 4.094587, 5.758267], [6.48252, 0.190534, 5.758267], [1.012924, 1.154171, 5.631922], [8.110731, 2.099537, 5.716102], [2.199436, -0.123889, 14.936313], [7.346569, 4.874907, 14.9374], [4.806693, -0.110419, 14.713888], [4.795997, 2.491793, 14.9374], [4.879727, 4.958636, 14.9374], [3.562288, 1.130568, 16.659371], [6.051098, -1.351406, 16.659371], [3.518501, 6.192345, 16.659371], [6.071283, 3.68335, 16.730838], [6.085591, 6.236018, 16.660866], [4.796115, 2.401999, -0.025938], [4.789932, 4.958518, -0.025938], [2.271757, -0.122595, -0.004926], [7.346451, 4.964701, -0.025938], [4.806693, -0.110419, -0.012837], [6.071283, 3.68335, 1.690314], [6.057673, 6.202598, 1.77107], [3.594267, 1.10379, 1.791343], [6.019119, -1.324629, 1.791343], [3.491724, 6.160366, 1.791343], [7.235863, 4.939507, 3.52672], [4.806693, -0.110419, 3.781034], [9.686944, 4.977387, 3.569019], [4.815127, 4.847929, 3.52672], [2.248066, -0.288528, 3.569019], [3.087814, -0.416997, 12.790052], [7.644881, 5.759631, 12.790137], [4.497685, 1.60707, 12.790137], [3.995003, 5.256948, 12.790137], [6.071283, 3.68335, 13.014826], [4.806693, -0.110419, 10.995311], [6.857553, -1.626196, 11.06128], [3.793291, 6.9988, 11.06128], [5.822263, 5.4255, 11.068318], [2.755834, 1.405358, 11.06128], [4.066044, 5.205396, 9.270877], [6.071283, 3.68335, 9.271542], [3.029447, -0.369477, 9.272115], [7.593329, 5.688589, 9.270877], [4.549238, 1.678111, 9.270877], [5.832198, 5.42157, 7.469538], [7.809503, 3.922435, 7.469538], [4.806693, -0.110419, 7.542684], [6.847046, -1.639023, 7.485113], [3.806117, 6.988293, 7.485113], [7.655097, 5.722798, 5.716102], [4.48747, 1.643902, 5.716102], [4.031835, 5.267164, 5.716102], [6.071283, 3.68335, 5.500046], [3.130867, -0.411372, 5.758267], [1.012924, 1.154171, 3.722502]]}, "relaxed_by_dft_angstrom": {"symbols": ["Cu", "Cu", "Cu", "Cu", "Cu", "Cu", "Cu", "Cu", "Cu", "Cu", "Cu", "Cu", "Cu", "Cu", "Cu", "Cu", "Cu", "Cu", "Cu", "Cu", "Cu", "Cu", "Cu", "Cu", "Cu", "Cu", "Cu", "Cu", "Cu", "Cu", "Cu", "Cu", "Cu", "Cu", "Cu", "Cu", "Cu", "Cu", "Cu", "Cu", "Cu", "Cu", "Cu", "Cu", "Cu", "Cu", "Cu", "Cu", "Cu", "Cu", "Cu", "Cu", "Cu", "Cu", "Cu", "Cu", "Cu", "Cu", "Cu", "Cu", "Cu", "Cu", "Cu", "Cu", "Cu", "Cu", "Cu", "Cu", "Cu", "Cu", "Cu", "Cu", "Cu", "Cu", "Cu", "Cu", "Cu", "Cu", "Cu", "Cu", "Cu", "Cu", "Cu", "Cu", "Cu", "Cu", "Cu", "Cu", "Cu", "Cu", "Cu", "Cu", "Cu", "Cu", "Cu", "Cu", "Cu", "Cu", "Cu", "Cu", "C"], "cell": [[7.587539, -2.52918, 0.0], [2.52918, 7.587539, 0.0], [0.0, 0.0, 18.470154]], "positions": [[7.267676, 2.411028, 14.937644], [2.293318, 2.338746, 14.935809], [2.277514, 4.94794, 14.714286], [9.849249, 5.027955, 14.935809], [7.415888, -0.094615, 14.935809], [8.62161, 3.671938, 16.658989], [3.520957, 3.694763, 16.658989], [6.059871, 1.133023, 16.658989], [1.012924, 1.154171, 16.735346], [8.627793, 1.174172, 16.658551], [9.847269, 4.957991, -0.00418], [7.345924, -0.092636, -0.00418], [7.356771, 2.409362, -0.026833], [2.295298, 2.40871, -0.00418], [2.277514, 4.94794, -0.017079], [1.012924, 1.154171, 1.760884], [8.659485, 1.214897, 1.791222], [8.590493, 3.708271, 1.768955], [3.552073, 3.658429, 1.768955], [6.096204, 1.16414, 1.768955], [2.481522, 2.371061, 3.576368], [2.277514, 4.94794, 3.777274], [4.928464, 2.415341, 3.523807], [7.383573, 0.093588, 3.576368], [7.339293, 2.540531, 3.523807], [8.146837, 2.108482, 12.789152], [2.582446, 3.22848, 12.788913], [9.56012, 4.13822, 12.788913], [6.526153, 0.194513, 12.788913], [1.012924, 1.154171, 13.005493], [2.277514, 4.94794, 10.991861], [4.328535, 3.43745, 11.069802], [6.317183, 1.940602, 11.069802], [8.349759, 0.368462, 11.057854], [7.814032, 3.92925, 11.069802], [6.584389, 0.150066, 9.272731], [1.012924, 1.154171, 9.262213], [8.072462, 2.161227, 9.272864], [2.537999, 3.170244, 9.272731], [9.604567, 4.196456, 9.272731], [8.334281, 0.382117, 7.48542], [2.77005, 1.420352, 7.48542], [2.277514, 4.94794, 7.549698], [4.332917, 3.447273, 7.467896], [6.307361, 1.944984, 7.467896], [2.578271, 3.279769, 5.760753], [9.564296, 4.086931, 5.760753], [6.474864, 0.190338, 5.760753], [1.012924, 1.154171, 5.649008], [8.10879, 2.096075, 5.713266], [2.197499, -0.126223, 14.935809], [7.343606, 4.879743, 14.937644], [4.806693, -0.110419, 14.714286], [4.798961, 2.486957, 14.937644], [4.87489, 4.955673, 14.937644], [3.562105, 1.12684, 16.658551], [6.051282, -1.347679, 16.658551], [3.514773, 6.192529, 16.658551], [6.071283, 3.68335, 16.733699], [6.082696, 6.233677, 16.658989], [4.797296, 2.397862, -0.026833], [4.785795, 4.957338, -0.026833], [2.267463, -0.128203, -0.00418], [7.345271, 4.968838, -0.026833], [4.806693, -0.110419, -0.017079], [6.071283, 3.68335, 1.681251], [6.046363, 6.20256, 1.768955], [3.60283, 1.095148, 1.791222], [6.010557, -1.315987, 1.791222], [3.483081, 6.151804, 1.791222], [7.214103, 4.95136, 3.523807], [4.806693, -0.110419, 3.777274], [9.661045, 4.99564, 3.576368], [4.803274, 4.82617, 3.523807], [2.229814, -0.314427, 3.576368], [3.087233, -0.415352, 12.788913], [7.646151, 5.758904, 12.789152], [4.496415, 1.607796, 12.789152], [3.995729, 5.258218, 12.789152], [6.071283, 3.68335, 13.015773], [4.806693, -0.110419, 10.991861], [6.856992, -1.625713, 11.057854], [3.792807, 6.998239, 11.057854], [5.825383, 5.426098, 11.069802], [2.756395, 1.404874, 11.057854], [4.070104, 5.205474, 9.272864], [6.071283, 3.68335, 9.271649], [3.028997, -0.370905, 9.272731], [7.593407, 5.684529, 9.272864], [4.54916, 1.682171, 9.272864], [5.835206, 5.421717, 7.467896], [7.80965, 3.919428, 7.467896], [4.806693, -0.110419, 7.549698], [6.843337, -1.641191, 7.48542], [3.808285, 6.984584, 7.48542], [7.658558, 5.720857, 5.713266], [4.484008, 1.645843, 5.713266], [4.033776, 5.270625, 5.713266], [6.071283, 3.68335, 5.500021], [3.138522, -0.411176, 5.760753], [1.012924, 1.154171, 3.739399]]}}, {"cell": "Σ5(100) twist boundary with one C", "site": "in place of one Cu, with the grains slid, 6 neighbours at 1.94–2.09 Å and the next at 2.67", "energy_from_the_grain_eV": -0.347, "k_mesh": [4, 4, 2], "energy_eV": -656734.624583431, "stress_GPa": [[2.1986, -0.1631, -0.1366], [-0.1631, 2.4328, 0.1781], [-0.1366, 0.1781, 0.9208]], "total_site_moment_bohr_magnetons": 0.0, "start_made_by": "relaxation in the learned potential PET-OMat", "start_angstrom": {"symbols": ["Cu", "Cu", "Cu", "Cu", "Cu", "Cu", "Cu", "Cu", "Cu", "Cu", "Cu", "Cu", "Cu", "Cu", "Cu", "Cu", "Cu", "Cu", "Cu", "Cu", "Cu", "C", "Cu", "Cu", "Cu", "Cu", "Cu", "Cu", "Cu", "Cu", "Cu", "Cu", "Cu", "Cu", "Cu", "Cu", "Cu", "Cu", "Cu", "Cu", "Cu", "Cu", "Cu", "Cu", "Cu", "Cu", "Cu", "Cu", "Cu", "Cu", "Cu", "Cu", "Cu", "Cu", "Cu", "Cu", "Cu", "Cu", "Cu", "Cu", "Cu", "Cu", "Cu", "Cu", "Cu", "Cu", "Cu", "Cu", "Cu", "Cu", "Cu", "Cu", "Cu", "Cu", "Cu", "Cu", "Cu", "Cu", "Cu", "Cu", "Cu", "Cu", "Cu", "Cu", "Cu", "Cu", "Cu", "Cu", "Cu", "Cu", "Cu", "Cu", "Cu", "Cu", "Cu", "Cu", "Cu", "Cu", "Cu", "Cu"], "cell": [[7.587539, -2.52918, 0.0], [2.52918, 7.587539, 0.0], [0.0, 0.0, 18.470154]], "positions": [[7.55565, 3.286924, 14.775236], [2.376245, 3.441796, 14.827956], [2.496246, 5.933129, 14.971043], [10.000737, 5.88108, 14.945587], [7.443739, 0.765045, 14.973055], [8.722308, 4.622496, 16.667663], [3.6748, 4.611106, 16.732143], [6.24876, 2.120192, 16.725941], [1.186936, 2.086602, 16.66812], [8.742205, 2.096394, 16.691729], [9.998112, 5.871483, 0.043543], [7.492729, 0.800352, 0.026499], [7.491931, 3.390044, 0.038514], [2.417728, 3.34454, 0.01326], [2.388722, 5.905819, 0.020987], [1.238574, 2.042171, 1.872714], [8.740053, 2.052389, 1.788252], [8.681749, 4.555556, 1.980359], [3.655865, 4.641632, 1.743141], [6.239669, 2.140532, 1.768933], [2.38462, 3.689086, 3.715103], [0.965058, 7.193403, 4.042028], [4.908782, 3.511184, 3.574107], [7.493611, 0.634407, 3.525424], [7.453632, 3.097843, 3.704318], [8.062768, 1.223576, 12.771523], [2.41142, 2.191846, 12.77004], [9.424577, 3.223364, 12.747107], [6.434241, -0.734227, 12.951471], [0.926367, 0.095793, 12.891708], [2.194546, 3.980015, 11.010044], [4.202728, 2.483729, 11.045573], [6.220307, 0.933331, 11.035181], [8.216792, -0.589549, 11.054964], [7.706566, 2.963983, 10.99269], [6.484667, -0.834034, 9.219431], [0.889211, 0.182669, 9.224238], [7.988806, 1.192743, 9.229539], [2.414126, 2.216501, 9.238006], [9.511939, 3.232668, 9.237739], [8.236061, -0.557746, 7.408642], [2.670682, 0.423418, 7.505253], [2.183833, 4.01595, 7.446456], [4.186274, 2.450451, 7.445446], [6.224179, 0.927079, 7.426892], [2.428402, 2.220092, 5.66209], [9.544745, 3.34798, 5.271749], [6.486617, -0.723971, 5.534251], [1.031879, 0.176267, 5.687415], [8.09769, 1.305617, 5.677375], [2.498963, 0.766564, 14.772938], [7.433179, 5.974878, 14.826525], [5.034115, 0.880828, 14.965037], [4.949562, 3.359856, 14.945306], [4.912116, 5.834041, 14.971656], [3.673478, 2.098919, 16.659811], [6.206324, -0.45855, 16.738475], [3.707616, 7.181555, 16.71935], [6.253111, 4.62294, 16.663075], [6.224684, 7.164391, 16.684905], [4.962351, 3.371923, 0.011373], [4.9721, 5.896647, -0.00162], [2.442869, 0.85934, 0.003679], [7.477464, 5.875008, 0.041088], [4.953368, 0.851531, 0.021997], [6.178, 4.701131, 1.865417], [6.210816, 7.209897, 1.800207], [3.679728, 2.147557, 1.865168], [6.201668, -0.473922, 1.798455], [3.719448, 7.149822, 1.736174], [7.294714, 6.169298, 3.737118], [5.094303, 1.03284, 3.56048], [10.120779, 5.703247, 3.587858], [4.019351, 5.904092, 3.790766], [2.583102, 0.645264, 3.739919], [3.005469, -1.308088, 12.76769], [7.467819, 4.71851, 12.776135], [4.364267, 0.689939, 12.740666], [3.906826, 4.322325, 12.948666], [5.979942, 2.619874, 12.890774], [4.727812, -1.087876, 11.004617], [6.733868, -2.571004, 11.052702], [3.688501, 5.995154, 11.039208], [5.690139, 4.463196, 11.054872], [2.646287, 0.432292, 10.985092], [3.947246, 4.229196, 9.229238], [5.95686, 2.704975, 9.227661], [2.928522, -1.360465, 9.237635], [7.489801, 4.730962, 9.228586], [4.456982, 0.68356, 9.239082], [5.708571, 4.447492, 7.425161], [7.750715, 2.975028, 7.444998], [4.722165, -1.116899, 7.445509], [6.750883, -2.599437, 7.390392], [3.679116, 5.991749, 7.418521], [7.452876, 4.674501, 5.676011], [4.337712, 0.623828, 5.726315], [3.907686, 4.238975, 5.662299], [5.911131, 2.579857, 5.606306], [2.979543, -1.380112, 5.643918]]}, "relaxed_by_dft_angstrom": {"symbols": ["Cu", "Cu", "Cu", "Cu", "Cu", "Cu", "Cu", "Cu", "Cu", "Cu", "Cu", "Cu", "Cu", "Cu", "Cu", "Cu", "Cu", "Cu", "Cu", "Cu", "Cu", "C", "Cu", "Cu", "Cu", "Cu", "Cu", "Cu", "Cu", "Cu", "Cu", "Cu", "Cu", "Cu", "Cu", "Cu", "Cu", "Cu", "Cu", "Cu", "Cu", "Cu", "Cu", "Cu", "Cu", "Cu", "Cu", "Cu", "Cu", "Cu", "Cu", "Cu", "Cu", "Cu", "Cu", "Cu", "Cu", "Cu", "Cu", "Cu", "Cu", "Cu", "Cu", "Cu", "Cu", "Cu", "Cu", "Cu", "Cu", "Cu", "Cu", "Cu", "Cu", "Cu", "Cu", "Cu", "Cu", "Cu", "Cu", "Cu", "Cu", "Cu", "Cu", "Cu", "Cu", "Cu", "Cu", "Cu", "Cu", "Cu", "Cu", "Cu", "Cu", "Cu", "Cu", "Cu", "Cu", "Cu", "Cu", "Cu"], "cell": [[7.587539, -2.52918, 0.0], [2.52918, 7.587539, 0.0], [0.0, 0.0, 18.470154]], "positions": [[7.552544, 3.288554, 14.776106], [2.378209, 3.433388, 14.83148], [2.496977, 5.930026, 14.968146], [10.003018, 5.880126, 14.949813], [7.442002, 0.762781, 14.97127], [8.724191, 4.622547, 16.663073], [3.673919, 4.613273, 16.730019], [6.252637, 2.119106, 16.727426], [1.183783, 2.083544, 16.66695], [8.7419, 2.093631, 16.69019], [10.001018, 5.867715, 0.047021], [7.497259, 0.798396, 0.028596], [7.495732, 3.393257, 0.038213], [2.420403, 3.343302, 0.009585], [2.389947, 5.90461, 0.020283], [1.243017, 2.039797, 1.868501], [8.743092, 2.049351, 1.787645], [8.68959, 4.559913, 1.975193], [3.657431, 4.642363, 1.74107], [6.245678, 2.14628, 1.764683], [2.392282, 3.673856, 3.713651], [0.969386, 7.207669, 4.06033], [4.910518, 3.522928, 3.569219], [7.500379, 0.636657, 3.519198], [7.456846, 3.100066, 3.704881], [8.060806, 1.227718, 12.773741], [2.410026, 2.191684, 12.764772], [9.42259, 3.226686, 12.747391], [6.434657, -0.742674, 12.94888], [0.921218, 0.103111, 12.888484], [2.193053, 3.982972, 11.009801], [4.200895, 2.481758, 11.044751], [6.219669, 0.931716, 11.036449], [8.216303, -0.587086, 11.053988], [7.706805, 2.963561, 10.989736], [6.482531, -0.833912, 9.220069], [0.88558, 0.183631, 9.223166], [7.98886, 1.191621, 9.230086], [2.411585, 2.219244, 9.238005], [9.510596, 3.235005, 9.236449], [8.233028, -0.559656, 7.40953], [2.669543, 0.424103, 7.507725], [2.182248, 4.016259, 7.447303], [4.184323, 2.448452, 7.447621], [6.220883, 0.923865, 7.428104], [2.421604, 2.214629, 5.670591], [9.535011, 3.337604, 5.297658], [6.488362, -0.728735, 5.535422], [1.031384, 0.169506, 5.688049], [8.091167, 1.29895, 5.676545], [2.497375, 0.768281, 14.773123], [7.437306, 5.97042, 14.829624], [5.036749, 0.880973, 14.962768], [4.951632, 3.359351, 14.946676], [4.912498, 5.834872, 14.968412], [3.677094, 2.100912, 16.659271], [6.207798, -0.456161, 16.742311], [3.709197, 7.177917, 16.719453], [6.250653, 4.623151, 16.660758], [6.2267, 7.165167, 16.681607], [4.964414, 3.373947, 0.00899], [4.975551, 5.895779, -0.004719], [2.444535, 0.862012, -0.001669], [7.478483, 5.876937, 0.03844], [4.952774, 0.855686, 0.020739], [6.183231, 4.70273, 1.859702], [6.21618, 7.215023, 1.795359], [3.685001, 2.148911, 1.864706], [6.201229, -0.468963, 1.795031], [3.731553, 7.147789, 1.734913], [7.2958, 6.188301, 3.73875], [5.108567, 1.049025, 3.564224], [10.134076, 5.705354, 3.583131], [3.999811, 5.904927, 3.801703], [2.597564, 0.631104, 3.744584], [3.003515, -1.3047, 12.765333], [7.464267, 4.719201, 12.773815], [4.364453, 0.688713, 12.740436], [3.905728, 4.317854, 12.947839], [5.976461, 2.626234, 12.885723], [4.724012, -1.088582, 10.999274], [6.730092, -2.570855, 11.052486], [3.686979, 5.99657, 11.038364], [5.688968, 4.462189, 11.054542], [2.643875, 0.431984, 10.980821], [3.945665, 4.228177, 9.232022], [5.956527, 2.699314, 9.227999], [2.925537, -1.362709, 9.236763], [7.48623, 4.728578, 9.228142], [4.453832, 0.683572, 9.241432], [5.702307, 4.444798, 7.429995], [7.747939, 2.971638, 7.443415], [4.718626, -1.115617, 7.4477], [6.746737, -2.5998, 7.392158], [3.677938, 5.990852, 7.419693], [7.434858, 4.675161, 5.681872], [4.337964, 0.623032, 5.723812], [3.906715, 4.233168, 5.665269], [5.907345, 2.580799, 5.607902], [2.975015, -1.376783, 5.646135]]}}], "run_times": ["r²SCAN equation of state in the DFT code (1 atoms): 16 s on 16 vCPUs (Intel Xeon).", "vibrations with the learned potential PET-OMat (108 atoms): 66 s on 16 vCPUs (Intel Xeon).", "search for sites, and vibrations, with the learned potential PET-OMat, 4 runs (88 to 108 atoms): 112 to 455 s each on 16 vCPUs (AMD EPYC).", "r²SCAN relaxation, 16 runs (88 to 109 atoms): 35 to 781 s each on 16 vCPUs (AMD EPYC, Intel Xeon).", "search for the boundary's structure with the learned potential PET-OMat, 3 runs (88 to 100 atoms): 44 to 54 s each on 16 vCPUs (Intel Xeon)."]}